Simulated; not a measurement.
{"material": "Hf in Ag at 800 K", "family": "solutes at the grain boundaries of a chip's metals", "design": {"metal": "Ag", "solute": "Hf", "kelvin": 800}, "subject": "A solute's segregation to high-angle grain boundaries of a metal", "method": "The DFT code: r²SCAN with PAW at 420 eV and Gaussian smearing of 0.2 eV, extrapolated to none, with spin where the host is Ni, and a starting spin on solutes that may keep one. One solute lies in a cube of 108 atoms, or at one of three high-angle boundaries in a periodic bicrystal of 88 to 100. The learned potential PET-OMat (or PET-MAD, for O and F in Ni) picks up to four sites at each, and DFT relaxes them. The boundaries' widths, the harmonic vibrations and the thermal expansion come from such a potential. White and Coghlan's isotherm combines the sites. Each energy is corrected, from DFT's stress, for the strain that the cell would release if the grain could swell or the boundary widen. The boundary's stiffness is the potential's.", "check_against_measurements": {"summary": "Fourteen pairs, eleven in Cu or Ni and one each in Al, Pt and Nb, were compared with tracer diffusion, Auger spectra, microanalysis and boundary energies (among them Divinski and co-workers' on Ag, Bi, Ge and Ni in Cu), whose methods can differ by 0.3 eV, and by 0.9 for Fe in Cu. The change between two solutes, which was tested only in Cu and Ni, was 0.28 eV off, against 0.46 for predicting no change (in Cu alone, 0.27 against 0.34), with 17 of 18 large changes in the right direction, and our values were on average 0.2 eV too strong, and up to 0.5, or 0.7 for Co in Nb, a metal that isn't offered because one of our boundaries in it is unsound. The measured values were about 0.6 of ours, so the error grows with the strength, and none stronger than −1.1 eV was checked outside Fe. In Fe, which isn't offered, ten pairs did worse than predicting no change (0.55 against 0.35). Six more pairs, whose measurements are probably only bounds, came out 0.2 to 0.7 eV stronger than those, and nothing checks a solute in Ag, the deepest site or the added volume. The clean boundaries' energies, which the reports print, failed a check against hot metals (0.92 J/m² in Cu, against 0.63).", "properties": {"free energy of segregation to the boundaries": {"bar": "missed, with an error in a change of 0.28 eV on the fourteen pairs that we picked after seeing the measurements and before calculating, which is just at the bar and beats the 0.46 of predicting no change, and of 0.47 eV, with 12 of 18 large changes in the right direction, under the rules as first written, where predicting no change gives 0.39", "least_change_taken_as_resolved": "0.55 eV"}}, "failed": {"a clean boundary's energy": "an error in a change of 0.60 in the logarithm, against a bar of 0.30 and 0.50 for predicting no change"}}, "limits": "Three ordered boundaries stand for a polycrystal's. The sites fill independently, so solutes neither attract nor repel one another, beyond their own images 7 to 10 Å away. Whether the solute would dissolve or precipitate isn't tested. A site is set aside if the boundary rebuilds around it and stays so without the solute. In the small cell one grain can slide about 1 Å towards a solute. Such sites are kept, and their number is rough. A solute with no preference comes out near −0.05 eV, since the sites that are counted can make several monolayers. A solute with spin starts from one state in each cell, and no lower one is sought. In test cells of non-magnetic metals, of which only Cu's had a grain boundary, other starts lowered none by more than 0.13 eV, except Co in Au (0.7 eV).", "values": [{"property": "volume that one dissolved atom adds", "value": 3.389, "unit": "Å³"}, {"property": "free energy of segregation to the boundaries", "value": -0.078, "unit": "eV"}, {"property": "segregation energy at the deepest site that was calculated", "value": -0.124, "unit": "eV"}], "free_energy_of_segregation_eV_by_kelvin": {"400": -0.089, "500": -0.085, "600": -0.082, "700": -0.08, "800": -0.078, "900": -0.077}, "report": "Ag is fcc here, with a = 4.105 Å and a bulk modulus of 102 GPa.\nIn the grain, Hf (in place of one Ag, 12 neighbours at 2.91 Å and the next at 4.11) changes the volume by +3.39 Å³, or +20% of one Ag atom's. The learned potential PET-OMat relaxed that cell, and r²SCAN's forces on it were too small to ask for a further step.\nThe energy to move one Hf from the grain to each site, without vibrations, so that a negative one attracts it. The learned potential PET-OMat picked and first relaxed these sites, and r²SCAN in the DFT code relaxed them further wherever its forces asked for that. A site's number names a place in that clean boundary, and is the same for every solute in this metal. Its count can take in other sites that are nearly alike.\n  Σ5(210) tilt, clean 0.58 J/m² at 0 K:\n    -0.10 eV, counted as 10.6 sites/nm² (in place of one Ag, 0.0 Å from site 4, 12 neighbours at 2.84–3.01 Å and the next at 3.90)\n    -0.08 eV, counted as 10.6 sites/nm² (in place of one Ag, 0.1 Å from site 2, 11 neighbours at 2.84–3.03 Å and the next at 3.70)\n    -0.08 eV, counted as 10.6 sites/nm² (in place of one Ag, 0.0 Å from site 6, 12 neighbours at 2.81–2.99 Å and the next at 4.06)\n  Σ9(221) tilt, clean 0.45 J/m² at 0 K:\n    +0.05 eV, counted as 4.0 sites/nm² (in place of one Ag, 0.1 Å from site 10, with like sites only 2.90 Å apart, 12 neighbours at 2.87–2.96 Å and the next at 4.04)\n    +0.12 eV, counted as 11.9 sites/nm² (in place of one Ag, 0.0 Å from site 9, with like sites only 2.90 Å apart, 12 neighbours at 2.89–2.97 Å and the next at 4.00)\n    +0.17 eV, counted as 7.9 sites/nm² (in place of one Ag, 0.1 Å from site 7, with like sites only 2.90 Å apart, 11 neighbours at 2.86–2.96 Å and the next at 4.00)\n  Σ5(100) twist, clean 0.47 J/m² at 0 K:\n    -0.12 eV, counted as 19.0 sites/nm² (in place of one Ag, 0.1 Å from site 3, with like sites only 2.85 Å apart, 12 neighbours at 2.87–3.02 Å and the next at 4.02)\n    -0.11 eV, counted as 4.7 sites/nm² (in place of one Ag, 0.0 Å from site 2, 12 neighbours at 2.99–3.02 Å and the next at 4.03)\n    -0.04 eV, counted as 4.7 sites/nm² (in place of one Ag, 0.0 Å from site 4, 12 neighbours at 2.89–2.95 Å and the next at 4.08)\nTo the three boundaries together, at 800 K and a quarter of a monolayer, the free energy of segregation is -0.08 eV. It would be -0.13 without the vibrations and thermal expansion, which are the learned potential's, on the structures that it relaxed.", "cells": [{"cell": "clean grain", "dft_version": "0.2.0", "k_mesh": [6, 6, 6], "energy_eV": -821225.5032094361, "stress_GPa": [[0.0319, -0.0, 0.0], [-0.0, 0.0319, -0.0], [0.0, -0.0, 0.0319]], "total_site_moment_bohr_magnetons": 0.0, "start_made_by": "the ideal lattice", "start_angstrom": {"symbols": ["Ag", "Ag", "Ag", "Ag", "Ag", "Ag", "Ag", "Ag", "Ag", "Ag", "Ag", "Ag", "Ag", "Ag", "Ag", "Ag", "Ag", "Ag", "Ag", "Ag", "Ag", "Ag", "Ag", "Ag", "Ag", "Ag", "Ag", "Ag", "Ag", "Ag", "Ag", "Ag", "Ag", "Ag", "Ag", "Ag", "Ag", "Ag", "Ag", "Ag", "Ag", "Ag", "Ag", "Ag", "Ag", "Ag", "Ag", "Ag", "Ag", "Ag", "Ag", "Ag", "Ag", "Ag", "Ag", "Ag", "Ag", "Ag", "Ag", "Ag", "Ag", "Ag", "Ag", "Ag", "Ag", "Ag", "Ag", "Ag", "Ag", "Ag", "Ag", "Ag", "Ag", "Ag", "Ag", "Ag", "Ag", "Ag", "Ag", "Ag", "Ag", "Ag", "Ag", "Ag", "Ag", "Ag", "Ag", "Ag", "Ag", "Ag", "Ag", "Ag", "Ag", "Ag", "Ag", "Ag", "Ag", "Ag", "Ag", "Ag", "Ag", "Ag", "Ag", "Ag", "Ag", "Ag", "Ag", "Ag"], "cell": [[12.3144, 0.0, 0.0], [0.0, 12.3144, 0.0], [0.0, 0.0, 12.3144]], "positions": [[0.0, 0.0, 0.0], [0.0, 2.0524, 2.0524], [2.0524, 0.0, 2.0524], [2.0524, 2.0524, 0.0], [0.0, 0.0, 4.1048], [0.0, 2.0524, 6.1572], [2.0524, 0.0, 6.1572], [2.0524, 2.0524, 4.1048], [0.0, 0.0, 8.2096], [0.0, 2.0524, 10.262], [2.0524, 0.0, 10.262], [2.0524, 2.0524, 8.2096], [0.0, 4.1048, 0.0], [0.0, 6.1572, 2.0524], [2.0524, 4.1048, 2.0524], [2.0524, 6.1572, 0.0], [0.0, 4.1048, 4.1048], [0.0, 6.1572, 6.1572], [2.0524, 4.1048, 6.1572], [2.0524, 6.1572, 4.1048], [0.0, 4.1048, 8.2096], [0.0, 6.1572, 10.262], [2.0524, 4.1048, 10.262], [2.0524, 6.1572, 8.2096], [0.0, 8.2096, 0.0], [0.0, 10.262, 2.0524], [2.0524, 8.2096, 2.0524], [2.0524, 10.262, 0.0], [0.0, 8.2096, 4.1048], [0.0, 10.262, 6.1572], [2.0524, 8.2096, 6.1572], [2.0524, 10.262, 4.1048], [0.0, 8.2096, 8.2096], [0.0, 10.262, 10.262], [2.0524, 8.2096, 10.262], [2.0524, 10.262, 8.2096], [4.1048, 0.0, 0.0], [4.1048, 2.0524, 2.0524], [6.1572, 0.0, 2.0524], [6.1572, 2.0524, 0.0], [4.1048, 0.0, 4.1048], [4.1048, 2.0524, 6.1572], [6.1572, 0.0, 6.1572], [6.1572, 2.0524, 4.1048], [4.1048, 0.0, 8.2096], [4.1048, 2.0524, 10.262], [6.1572, 0.0, 10.262], [6.1572, 2.0524, 8.2096], [4.1048, 4.1048, 0.0], [4.1048, 6.1572, 2.0524], [6.1572, 4.1048, 2.0524], [6.1572, 6.1572, 0.0], [4.1048, 4.1048, 4.1048], [4.1048, 6.1572, 6.1572], [6.1572, 4.1048, 6.1572], [6.1572, 6.1572, 4.1048], [4.1048, 4.1048, 8.2096], [4.1048, 6.1572, 10.262], [6.1572, 4.1048, 10.262], [6.1572, 6.1572, 8.2096], [4.1048, 8.2096, 0.0], [4.1048, 10.262, 2.0524], [6.1572, 8.2096, 2.0524], [6.1572, 10.262, 0.0], [4.1048, 8.2096, 4.1048], [4.1048, 10.262, 6.1572], [6.1572, 8.2096, 6.1572], [6.1572, 10.262, 4.1048], [4.1048, 8.2096, 8.2096], [4.1048, 10.262, 10.262], [6.1572, 8.2096, 10.262], [6.1572, 10.262, 8.2096], [8.2096, 0.0, 0.0], [8.2096, 2.0524, 2.0524], [10.262, 0.0, 2.0524], [10.262, 2.0524, 0.0], [8.2096, 0.0, 4.1048], [8.2096, 2.0524, 6.1572], [10.262, 0.0, 6.1572], [10.262, 2.0524, 4.1048], [8.2096, 0.0, 8.2096], [8.2096, 2.0524, 10.262], [10.262, 0.0, 10.262], [10.262, 2.0524, 8.2096], [8.2096, 4.1048, 0.0], [8.2096, 6.1572, 2.0524], [10.262, 4.1048, 2.0524], [10.262, 6.1572, 0.0], [8.2096, 4.1048, 4.1048], [8.2096, 6.1572, 6.1572], [10.262, 4.1048, 6.1572], [10.262, 6.1572, 4.1048], [8.2096, 4.1048, 8.2096], [8.2096, 6.1572, 10.262], [10.262, 4.1048, 10.262], [10.262, 6.1572, 8.2096], [8.2096, 8.2096, 0.0], [8.2096, 10.262, 2.0524], [10.262, 8.2096, 2.0524], [10.262, 10.262, 0.0], [8.2096, 8.2096, 4.1048], [8.2096, 10.262, 6.1572], [10.262, 8.2096, 6.1572], [10.262, 10.262, 4.1048], [8.2096, 8.2096, 8.2096], [8.2096, 10.262, 10.262], [10.262, 8.2096, 10.262], [10.262, 10.262, 8.2096]]}, "relaxed_by_dft_angstrom": {"symbols": ["Ag", "Ag", "Ag", "Ag", "Ag", "Ag", "Ag", "Ag", "Ag", "Ag", "Ag", "Ag", "Ag", "Ag", "Ag", "Ag", "Ag", "Ag", "Ag", "Ag", "Ag", "Ag", "Ag", "Ag", "Ag", "Ag", "Ag", "Ag", "Ag", "Ag", "Ag", "Ag", "Ag", "Ag", "Ag", "Ag", "Ag", "Ag", "Ag", "Ag", "Ag", "Ag", "Ag", "Ag", "Ag", "Ag", "Ag", "Ag", "Ag", "Ag", "Ag", "Ag", "Ag", "Ag", "Ag", "Ag", "Ag", "Ag", "Ag", "Ag", "Ag", "Ag", "Ag", "Ag", "Ag", "Ag", "Ag", "Ag", "Ag", "Ag", "Ag", "Ag", "Ag", "Ag", "Ag", "Ag", "Ag", "Ag", "Ag", "Ag", "Ag", "Ag", "Ag", "Ag", "Ag", "Ag", "Ag", "Ag", "Ag", "Ag", "Ag", "Ag", "Ag", "Ag", "Ag", "Ag", "Ag", "Ag", "Ag", "Ag", "Ag", "Ag", "Ag", "Ag", "Ag", "Ag", "Ag", "Ag"], "cell": [[12.3144, 0.0, 0.0], [0.0, 12.3144, 0.0], [0.0, 0.0, 12.3144]], "positions": [[0.0, 0.0, 0.0], [0.0, 2.0524, 2.0524], [2.0524, 0.0, 2.0524], [2.0524, 2.0524, 0.0], [0.0, 0.0, 4.1048], [0.0, 2.0524, 6.1572], [2.0524, 0.0, 6.1572], [2.0524, 2.0524, 4.1048], [0.0, 0.0, 8.2096], [0.0, 2.0524, 10.262], [2.0524, 0.0, 10.262], [2.0524, 2.0524, 8.2096], [0.0, 4.1048, 0.0], [0.0, 6.1572, 2.0524], [2.0524, 4.1048, 2.0524], [2.0524, 6.1572, 0.0], [0.0, 4.1048, 4.1048], [0.0, 6.1572, 6.1572], [2.0524, 4.1048, 6.1572], [2.0524, 6.1572, 4.1048], [0.0, 4.1048, 8.2096], [0.0, 6.1572, 10.262], [2.0524, 4.1048, 10.262], [2.0524, 6.1572, 8.2096], [0.0, 8.2096, 0.0], [0.0, 10.262, 2.0524], [2.0524, 8.2096, 2.0524], [2.0524, 10.262, 0.0], [0.0, 8.2096, 4.1048], [0.0, 10.262, 6.1572], [2.0524, 8.2096, 6.1572], [2.0524, 10.262, 4.1048], [0.0, 8.2096, 8.2096], [0.0, 10.262, 10.262], [2.0524, 8.2096, 10.262], [2.0524, 10.262, 8.2096], [4.1048, 0.0, 0.0], [4.1048, 2.0524, 2.0524], [6.1572, 0.0, 2.0524], [6.1572, 2.0524, 0.0], [4.1048, 0.0, 4.1048], [4.1048, 2.0524, 6.1572], [6.1572, 0.0, 6.1572], [6.1572, 2.0524, 4.1048], [4.1048, 0.0, 8.2096], [4.1048, 2.0524, 10.262], [6.1572, 0.0, 10.262], [6.1572, 2.0524, 8.2096], [4.1048, 4.1048, 0.0], [4.1048, 6.1572, 2.0524], [6.1572, 4.1048, 2.0524], [6.1572, 6.1572, 0.0], [4.1048, 4.1048, 4.1048], [4.1048, 6.1572, 6.1572], [6.1572, 4.1048, 6.1572], [6.1572, 6.1572, 4.1048], [4.1048, 4.1048, 8.2096], [4.1048, 6.1572, 10.262], [6.1572, 4.1048, 10.262], [6.1572, 6.1572, 8.2096], [4.1048, 8.2096, 0.0], [4.1048, 10.262, 2.0524], [6.1572, 8.2096, 2.0524], [6.1572, 10.262, 0.0], [4.1048, 8.2096, 4.1048], [4.1048, 10.262, 6.1572], [6.1572, 8.2096, 6.1572], [6.1572, 10.262, 4.1048], [4.1048, 8.2096, 8.2096], [4.1048, 10.262, 10.262], [6.1572, 8.2096, 10.262], [6.1572, 10.262, 8.2096], [8.2096, 0.0, 0.0], [8.2096, 2.0524, 2.0524], [10.262, 0.0, 2.0524], [10.262, 2.0524, 0.0], [8.2096, 0.0, 4.1048], [8.2096, 2.0524, 6.1572], [10.262, 0.0, 6.1572], [10.262, 2.0524, 4.1048], [8.2096, 0.0, 8.2096], [8.2096, 2.0524, 10.262], [10.262, 0.0, 10.262], [10.262, 2.0524, 8.2096], [8.2096, 4.1048, 0.0], [8.2096, 6.1572, 2.0524], [10.262, 4.1048, 2.0524], [10.262, 6.1572, 0.0], [8.2096, 4.1048, 4.1048], [8.2096, 6.1572, 6.1572], [10.262, 4.1048, 6.1572], [10.262, 6.1572, 4.1048], [8.2096, 4.1048, 8.2096], [8.2096, 6.1572, 10.262], [10.262, 4.1048, 10.262], [10.262, 6.1572, 8.2096], [8.2096, 8.2096, 0.0], [8.2096, 10.262, 2.0524], [10.262, 8.2096, 2.0524], [10.262, 10.262, 0.0], [8.2096, 8.2096, 4.1048], [8.2096, 10.262, 6.1572], [10.262, 8.2096, 6.1572], [10.262, 10.262, 4.1048], [8.2096, 8.2096, 8.2096], [8.2096, 10.262, 10.262], [10.262, 8.2096, 10.262], [10.262, 10.262, 8.2096]]}}, {"cell": "grain with one Hf", "site": "in place of one Ag, 12 neighbours at 2.91 Å and the next at 4.11", "energy_from_the_grain_eV": 0.0, "k_mesh": [6, 6, 6], "energy_eV": -829354.0137894573, "stress_GPa": [[-0.1536, -0.0, -0.0], [-0.0, -0.1536, 0.0], [-0.0, 0.0, -0.1536]], "total_site_moment_bohr_magnetons": 0.0, "start_made_by": "relaxation in the learned potential PET-OMat", "start_angstrom": {"symbols": ["Hf", "Ag", "Ag", "Ag", "Ag", "Ag", "Ag", "Ag", "Ag", "Ag", "Ag", "Ag", "Ag", "Ag", "Ag", "Ag", "Ag", "Ag", "Ag", "Ag", "Ag", "Ag", "Ag", "Ag", "Ag", "Ag", "Ag", "Ag", "Ag", "Ag", "Ag", "Ag", "Ag", "Ag", "Ag", "Ag", "Ag", "Ag", "Ag", "Ag", "Ag", "Ag", "Ag", "Ag", "Ag", "Ag", "Ag", "Ag", "Ag", "Ag", "Ag", "Ag", "Ag", "Ag", "Ag", "Ag", "Ag", "Ag", "Ag", "Ag", "Ag", "Ag", "Ag", "Ag", "Ag", "Ag", "Ag", "Ag", "Ag", "Ag", "Ag", "Ag", "Ag", "Ag", "Ag", "Ag", "Ag", "Ag", "Ag", "Ag", "Ag", "Ag", "Ag", "Ag", "Ag", "Ag", "Ag", "Ag", "Ag", "Ag", "Ag", "Ag", "Ag", "Ag", "Ag", "Ag", "Ag", "Ag", "Ag", "Ag", "Ag", "Ag", "Ag", "Ag", "Ag", "Ag", "Ag", "Ag"], "cell": [[12.3144, 0.0, 0.0], [0.0, 12.3144, 0.0], [0.0, 0.0, 12.3144]], "positions": [[0.001141, 0.002503, 0.005775], [0.001141, 2.059519, 2.062791], [2.058157, 0.002503, 2.062791], [2.058157, 2.059519, 0.005775], [0.001141, 0.002503, 4.11192], [0.001141, 2.053198, 6.162975], [2.051836, 0.002503, 6.162975], [2.05549, 2.056852, 4.113965], [0.001141, 0.002503, 8.21403], [0.001141, 2.059519, 10.263159], [2.058157, 0.002503, 10.263159], [2.05549, 2.056852, 8.211986], [0.001141, 4.108648, 0.005775], [0.001141, 6.159703, 2.05647], [2.05549, 4.110693, 2.060124], [2.051836, 6.159703, 0.005775], [0.001141, 4.115194, 4.118466], [0.001141, 6.159703, 6.162975], [2.054714, 4.10703, 6.162975], [2.054714, 6.159703, 4.110302], [0.001141, 4.115194, 8.207484], [0.001141, 6.159703, 10.269481], [2.05549, 4.110693, 10.265826], [2.054714, 6.159703, 8.215648], [0.001141, 8.210758, 0.005775], [0.001141, 10.259888, 2.062791], [2.05549, 8.208714, 2.060124], [2.058157, 10.259888, 0.005775], [0.001141, 8.204212, 4.118466], [0.001141, 10.266209, 6.162975], [2.054714, 8.212377, 6.162975], [2.05549, 10.262554, 4.113965], [0.001141, 8.204212, 8.207484], [0.001141, 10.259888, 10.263159], [2.05549, 8.208714, 10.265826], [2.05549, 10.262554, 8.211986], [4.107286, 0.002503, 0.005775], [4.109331, 2.056852, 2.060124], [6.158341, 0.002503, 2.05647], [6.158341, 2.053198, 0.005775], [4.113832, 0.002503, 4.118466], [4.105668, 2.056076, 6.162975], [6.158341, 0.002503, 6.162975], [6.158341, 2.056076, 4.110302], [4.113832, 0.002503, 8.207484], [4.109331, 2.056852, 10.265826], [6.158341, 0.002503, 10.269481], [6.158341, 2.056076, 8.215648], [4.113832, 4.115194, 0.005775], [4.105668, 6.159703, 2.059348], [6.158341, 4.10703, 2.059348], [6.158341, 6.159703, 0.005775], [4.106201, 4.107563, 4.110835], [4.105834, 6.159703, 6.162975], [6.158341, 4.107196, 6.162975], [6.158341, 6.159703, 4.110468], [4.106201, 4.107563, 8.215115], [4.105668, 6.159703, 10.266602], [6.158341, 4.10703, 10.266602], [6.158341, 6.159703, 8.215482], [4.113832, 8.204212, 0.005775], [4.109331, 10.262554, 2.060124], [6.158341, 8.212377, 2.059348], [6.158341, 10.266209, 0.005775], [4.106201, 8.211843, 4.110835], [4.105668, 10.26333, 6.162975], [6.158341, 8.21221, 6.162975], [6.158341, 10.26333, 4.110302], [4.106201, 8.211843, 8.215115], [4.109331, 10.262554, 10.265826], [6.158341, 8.212377, 10.266602], [6.158341, 10.26333, 8.215648], [8.209397, 0.002503, 0.005775], [8.207352, 2.056852, 2.060124], [10.258526, 0.002503, 2.062791], [10.258526, 2.059519, 0.005775], [8.202851, 0.002503, 4.118466], [8.211015, 2.056076, 6.162975], [10.264847, 0.002503, 6.162975], [10.261193, 2.056852, 4.113965], [8.202851, 0.002503, 8.207484], [8.207352, 2.056852, 10.265826], [10.258526, 0.002503, 10.263159], [10.261193, 2.056852, 8.211986], [8.202851, 4.115194, 0.005775], [8.211015, 6.159703, 2.059348], [10.261193, 4.110693, 2.060124], [10.264847, 6.159703, 0.005775], [8.210482, 4.107563, 4.110835], [8.210849, 6.159703, 6.162975], [10.261968, 4.10703, 6.162975], [10.261968, 6.159703, 4.110302], [8.210482, 4.107563, 8.215115], [8.211015, 6.159703, 10.266602], [10.261193, 4.110693, 10.265826], [10.261968, 6.159703, 8.215648], [8.202851, 8.204212, 0.005775], [8.207352, 10.262554, 2.060124], [10.261193, 8.208714, 2.060124], [10.258526, 10.259888, 0.005775], [8.210482, 8.211843, 4.110835], [8.211015, 10.26333, 6.162975], [10.261968, 8.212377, 6.162975], [10.261193, 10.262554, 4.113965], [8.210482, 8.211843, 8.215115], [8.207352, 10.262554, 10.265826], [10.261193, 8.208714, 10.265826], [10.261193, 10.262554, 8.211986]]}, "relaxed_by_dft_angstrom": {"symbols": ["Hf", "Ag", "Ag", "Ag", "Ag", "Ag", "Ag", "Ag", "Ag", "Ag", "Ag", "Ag", "Ag", "Ag", "Ag", "Ag", "Ag", "Ag", "Ag", "Ag", "Ag", "Ag", "Ag", "Ag", "Ag", "Ag", "Ag", "Ag", "Ag", "Ag", "Ag", "Ag", "Ag", "Ag", "Ag", "Ag", "Ag", "Ag", "Ag", "Ag", "Ag", "Ag", "Ag", "Ag", "Ag", "Ag", "Ag", "Ag", "Ag", "Ag", "Ag", "Ag", "Ag", "Ag", "Ag", "Ag", "Ag", "Ag", "Ag", "Ag", "Ag", "Ag", "Ag", "Ag", "Ag", "Ag", "Ag", "Ag", "Ag", "Ag", "Ag", "Ag", "Ag", "Ag", "Ag", "Ag", "Ag", "Ag", "Ag", "Ag", "Ag", "Ag", "Ag", "Ag", "Ag", "Ag", "Ag", "Ag", "Ag", "Ag", "Ag", "Ag", "Ag", "Ag", "Ag", "Ag", "Ag", "Ag", "Ag", "Ag", "Ag", "Ag", "Ag", "Ag", "Ag", "Ag", "Ag", "Ag"], "cell": [[12.3144, 0.0, 0.0], [0.0, 12.3144, 0.0], [0.0, 0.0, 12.3144]], "positions": [[0.001141, 0.002503, 0.005775], [0.001141, 2.059519, 2.062791], [2.058157, 0.002503, 2.062791], [2.058157, 2.059519, 0.005775], [0.001141, 0.002503, 4.11192], [0.001141, 2.053198, 6.162975], [2.051836, 0.002503, 6.162975], [2.05549, 2.056852, 4.113965], [0.001141, 0.002503, 8.21403], [0.001141, 2.059519, 10.263159], [2.058157, 0.002503, 10.263159], [2.05549, 2.056852, 8.211986], [0.001141, 4.108648, 0.005775], [0.001141, 6.159703, 2.05647], [2.05549, 4.110693, 2.060124], [2.051836, 6.159703, 0.005775], [0.001141, 4.115194, 4.118466], [0.001141, 6.159703, 6.162975], [2.054714, 4.10703, 6.162975], [2.054714, 6.159703, 4.110302], [0.001141, 4.115194, 8.207484], [0.001141, 6.159703, 10.269481], [2.05549, 4.110693, 10.265826], [2.054714, 6.159703, 8.215648], [0.001141, 8.210758, 0.005775], [0.001141, 10.259887, 2.062791], [2.05549, 8.208714, 2.060124], [2.058157, 10.259887, 0.005775], [0.001141, 8.204212, 4.118466], [0.001141, 10.266209, 6.162975], [2.054714, 8.212376, 6.162975], [2.05549, 10.262554, 4.113965], [0.001141, 8.204212, 8.207484], [0.001141, 10.259887, 10.263159], [2.05549, 8.208714, 10.265826], [2.05549, 10.262554, 8.211986], [4.107286, 0.002503, 0.005775], [4.109331, 2.056852, 2.060124], [6.158341, 0.002503, 2.05647], [6.158341, 2.053198, 0.005775], [4.113832, 0.002503, 4.118466], [4.105668, 2.056076, 6.162975], [6.158341, 0.002503, 6.162975], [6.158341, 2.056076, 4.110302], [4.113832, 0.002503, 8.207484], [4.109331, 2.056852, 10.265826], [6.158341, 0.002503, 10.269481], [6.158341, 2.056076, 8.215648], [4.113832, 4.115194, 0.005775], [4.105668, 6.159703, 2.059348], [6.158341, 4.10703, 2.059348], [6.158341, 6.159703, 0.005775], [4.106201, 4.107563, 4.110835], [4.105834, 6.159703, 6.162975], [6.158341, 4.107196, 6.162975], [6.158341, 6.159703, 4.110468], [4.106201, 4.107563, 8.215115], [4.105668, 6.159703, 10.266602], [6.158341, 4.10703, 10.266602], [6.158341, 6.159703, 8.215482], [4.113832, 8.204212, 0.005775], [4.109331, 10.262554, 2.060124], [6.158341, 8.212376, 2.059348], [6.158341, 10.266209, 0.005775], [4.106201, 8.211843, 4.110835], [4.105668, 10.26333, 6.162975], [6.158341, 8.21221, 6.162975], [6.158341, 10.26333, 4.110302], [4.106201, 8.211843, 8.215115], [4.109331, 10.262554, 10.265826], [6.158341, 8.212376, 10.266602], [6.158341, 10.26333, 8.215648], [8.209396, 0.002503, 0.005775], [8.207352, 2.056852, 2.060124], [10.258526, 0.002503, 2.062791], [10.258526, 2.059519, 0.005775], [8.20285, 0.002503, 4.118466], [8.211015, 2.056076, 6.162975], [10.264847, 0.002503, 6.162975], [10.261192, 2.056852, 4.113965], [8.20285, 0.002503, 8.207484], [8.207352, 2.056852, 10.265826], [10.258526, 0.002503, 10.263159], [10.261192, 2.056852, 8.211986], [8.20285, 4.115194, 0.005775], [8.211015, 6.159703, 2.059348], [10.261192, 4.110693, 2.060124], [10.264847, 6.159703, 0.005775], [8.210481, 4.107563, 4.110835], [8.210848, 6.159703, 6.162975], [10.261968, 4.10703, 6.162975], [10.261968, 6.159703, 4.110302], [8.210481, 4.107563, 8.215115], [8.211015, 6.159703, 10.266602], [10.261192, 4.110693, 10.265826], [10.261968, 6.159703, 8.215648], [8.20285, 8.204212, 0.005775], [8.207352, 10.262554, 2.060124], [10.261192, 8.208714, 2.060124], [10.258526, 10.259887, 0.005775], [8.210481, 8.211843, 4.110835], [8.211015, 10.26333, 6.162975], [10.261968, 8.212376, 6.162975], [10.261192, 10.262554, 4.113965], [8.210481, 8.211843, 8.215115], [8.207352, 10.262554, 10.265826], [10.261192, 8.208714, 10.265826], [10.261192, 10.262554, 8.211986]]}}, {"cell": "clean Σ5(210) tilt boundary", "dft_version": "0.2.0", "k_mesh": [4, 4, 2], "energy_eV": -669141.2362920506, "stress_GPa": [[1.3057, 0.0132, -0.051], [0.0132, 1.2014, -0.0034], [-0.051, -0.0034, -0.1308]], "total_site_moment_bohr_magnetons": 0.0, "start_made_by": "relaxation in the learned potential PET-OMat", "start_angstrom": {"symbols": ["Ag", "Ag", "Ag", "Ag", "Ag", "Ag", "Ag", "Ag", "Ag", "Ag", "Ag", "Ag", "Ag", "Ag", "Ag", "Ag", "Ag", "Ag", "Ag", "Ag", "Ag", "Ag", "Ag", "Ag", "Ag", "Ag", "Ag", "Ag", "Ag", "Ag", "Ag", "Ag", "Ag", "Ag", "Ag", "Ag", "Ag", "Ag", "Ag", "Ag", "Ag", "Ag", "Ag", "Ag", "Ag", "Ag", "Ag", "Ag", "Ag", "Ag", "Ag", "Ag", "Ag", "Ag", "Ag", "Ag", "Ag", "Ag", "Ag", "Ag", "Ag", "Ag", "Ag", "Ag", "Ag", "Ag", "Ag", "Ag", "Ag", "Ag", "Ag", "Ag", "Ag", "Ag", "Ag", "Ag", "Ag", "Ag", "Ag", "Ag", "Ag", "Ag", "Ag", "Ag", "Ag", "Ag", "Ag", "Ag"], "cell": [[8.2096, 0.0, 0.0], [0.0, 9.178612, 0.0], [-2.086607, -0.99435, 21.018016]], "positions": [[4.089024, 8.256293, 16.627989], [6.142003, 0.903099, 17.234686], [4.088238, 2.681106, 18.264628], [4.086568, -0.025591, 19.234458], [6.138613, 1.785437, 20.091038], [6.138216, -0.969937, 21.029287], [2.067226, 1.858345, 0.949521], [4.119271, 3.669373, 1.806101], [4.117601, 0.962676, 2.775931], [2.063837, 2.740683, 3.805873], [2.064415, -0.023205, 4.41257], [4.09485, 1.889257, 15.314004], [6.152598, 3.696164, 14.006377], [2.047159, 0.931087, 13.394127], [4.10083, 2.707846, 12.372194], [4.102263, 0.012988, 11.399989], [2.05052, 1.821891, 10.520279], [4.103576, 3.630794, 9.64057], [4.10501, 0.935936, 8.668365], [6.158681, 2.712695, 7.646432], [2.053241, -0.052382, 7.034182], [4.11099, 1.754525, 5.726555], [6.141424, 3.666987, 16.627989], [-0.015197, 5.492405, 17.234686], [6.140638, 7.270412, 18.264628], [6.138968, 4.563715, 19.234458], [-0.018587, 6.374743, 20.091038], [-0.018984, 3.619369, 21.029287], [4.119626, 6.447651, 0.949521], [6.171671, 8.258678, 1.806101], [6.170001, 5.551982, 2.775931], [4.116237, 7.329989, 3.805873], [4.116815, 4.566101, 4.41257], [6.14725, 6.478562, 15.314004], [-0.004602, 8.28547, 14.006377], [4.099559, 5.520393, 13.394127], [6.15323, 7.297152, 12.372194], [6.154663, 4.602294, 11.399989], [4.10292, 6.411197, 10.520279], [6.155976, 8.2201, 9.64057], [6.15741, 5.525242, 8.668365], [0.001481, 7.302001, 7.646432], [4.105641, 4.536924, 7.034182], [6.16339, 6.343831, 5.726555], [-0.015776, 8.256293, 16.627989], [2.037203, 0.903099, 17.234686], [-0.016562, 2.681106, 18.264628], [-0.018232, -0.025591, 19.234458], [2.033813, 1.785437, 20.091038], [2.033416, -0.969937, 21.029287], [6.172026, 1.858345, 0.949521], [0.014471, 3.669373, 1.806101], [0.012801, 0.962676, 2.775931], [6.168637, 2.740683, 3.805873], [6.169215, -0.023205, 4.41257], [-0.00995, 1.889257, 15.314004], [2.047798, 3.696164, 14.006377], [6.151959, 0.931087, 13.394127], [-0.00397, 2.707846, 12.372194], [-0.002537, 0.012988, 11.399989], [6.15532, 1.821891, 10.520279], [-0.001224, 3.630794, 9.64057], [0.00021, 0.935936, 8.668365], [2.053881, 2.712695, 7.646432], [6.158041, -0.052382, 7.034182], [0.00619, 1.754525, 5.726555], [2.036624, 3.666987, 16.627989], [4.089603, 5.492405, 17.234686], [2.035838, 7.270412, 18.264628], [2.034168, 4.563715, 19.234458], [4.086213, 6.374743, 20.091038], [4.085816, 3.619369, 21.029287], [0.014826, 6.447651, 0.949521], [2.066871, 8.258678, 1.806101], [2.065201, 5.551982, 2.775931], [0.011437, 7.329989, 3.805873], [0.012015, 4.566101, 4.41257], [2.04245, 6.478562, 15.314004], [4.100198, 8.28547, 14.006377], [-0.005241, 5.520393, 13.394127], [2.04843, 7.297152, 12.372194], [2.049863, 4.602294, 11.399989], [-0.00188, 6.411197, 10.520279], [2.051176, 8.2201, 9.64057], [2.05261, 5.525242, 8.668365], [4.106281, 7.302001, 7.646432], [0.000841, 4.536924, 7.034182], [2.05859, 6.343831, 5.726555]]}, "relaxed_by_dft_angstrom": {"symbols": ["Ag", "Ag", "Ag", "Ag", "Ag", "Ag", "Ag", "Ag", "Ag", "Ag", "Ag", "Ag", "Ag", "Ag", "Ag", "Ag", "Ag", "Ag", "Ag", "Ag", "Ag", "Ag", "Ag", "Ag", "Ag", "Ag", "Ag", "Ag", "Ag", "Ag", "Ag", "Ag", "Ag", "Ag", "Ag", "Ag", "Ag", "Ag", "Ag", "Ag", "Ag", "Ag", "Ag", "Ag", "Ag", "Ag", "Ag", "Ag", "Ag", "Ag", "Ag", "Ag", "Ag", "Ag", "Ag", "Ag", "Ag", "Ag", "Ag", "Ag", "Ag", "Ag", "Ag", "Ag", "Ag", "Ag", "Ag", "Ag", "Ag", "Ag", "Ag", "Ag", "Ag", "Ag", "Ag", "Ag", "Ag", "Ag", "Ag", "Ag", "Ag", "Ag", "Ag", "Ag", "Ag", "Ag", "Ag", "Ag"], "cell": [[8.2096, 0.0, 0.0], [0.0, 9.178612, 0.0], [-2.086607, -0.99435, 21.018016]], "positions": [[4.089024, 8.256293, 16.627989], [6.142003, 0.903099, 17.234686], [4.088238, 2.681106, 18.264628], [4.086568, -0.025591, 19.234458], [6.138613, 1.785437, 20.091038], [6.138216, -0.969937, 21.029287], [2.067226, 1.858345, 0.949521], [4.119271, 3.669373, 1.806101], [4.117601, 0.962676, 2.775931], [2.063837, 2.740683, 3.805873], [2.064415, -0.023205, 4.41257], [4.09485, 1.889257, 15.314004], [6.152598, 3.696164, 14.006377], [2.047159, 0.931087, 13.394127], [4.10083, 2.707846, 12.372194], [4.102263, 0.012988, 11.399989], [2.05052, 1.821891, 10.520279], [4.103576, 3.630794, 9.64057], [4.10501, 0.935936, 8.668365], [6.158681, 2.712695, 7.646432], [2.053241, -0.052382, 7.034182], [4.11099, 1.754525, 5.726555], [6.141424, 3.666987, 16.627989], [-0.015197, 5.492405, 17.234686], [6.140638, 7.270412, 18.264628], [6.138968, 4.563715, 19.234458], [-0.018587, 6.374743, 20.091038], [-0.018984, 3.619369, 21.029287], [4.119626, 6.447651, 0.949521], [6.171671, 8.258679, 1.806101], [6.170001, 5.551982, 2.775931], [4.116237, 7.329989, 3.805873], [4.116815, 4.566101, 4.41257], [6.14725, 6.478563, 15.314004], [-0.004602, 8.28547, 14.006377], [4.099559, 5.520393, 13.394127], [6.15323, 7.297152, 12.372194], [6.154663, 4.602294, 11.399989], [4.10292, 6.411197, 10.520279], [6.155976, 8.2201, 9.64057], [6.15741, 5.525242, 8.668365], [0.001481, 7.302001, 7.646432], [4.105641, 4.536924, 7.034182], [6.16339, 6.343831, 5.726555], [-0.015776, 8.256293, 16.627989], [2.037203, 0.903099, 17.234686], [-0.016562, 2.681106, 18.264628], [-0.018232, -0.025591, 19.234458], [2.033813, 1.785437, 20.091038], [2.033416, -0.969937, 21.029287], [6.172026, 1.858345, 0.949521], [0.014471, 3.669373, 1.806101], [0.012801, 0.962676, 2.775931], [6.168637, 2.740683, 3.805873], [6.169215, -0.023205, 4.41257], [-0.00995, 1.889257, 15.314004], [2.047798, 3.696164, 14.006377], [6.151959, 0.931087, 13.394127], [-0.00397, 2.707846, 12.372194], [-0.002537, 0.012988, 11.399989], [6.15532, 1.821891, 10.520279], [-0.001224, 3.630794, 9.64057], [0.00021, 0.935936, 8.668365], [2.053881, 2.712695, 7.646432], [6.158041, -0.052382, 7.034182], [0.00619, 1.754525, 5.726555], [2.036624, 3.666987, 16.627989], [4.089603, 5.492405, 17.234686], [2.035838, 7.270412, 18.264628], [2.034168, 4.563715, 19.234458], [4.086213, 6.374743, 20.091038], [4.085816, 3.619369, 21.029287], [0.014826, 6.447651, 0.949521], [2.066871, 8.258679, 1.806101], [2.065201, 5.551982, 2.775931], [0.011437, 7.329989, 3.805873], [0.012015, 4.566101, 4.41257], [2.04245, 6.478563, 15.314004], [4.100198, 8.28547, 14.006377], [-0.005241, 5.520393, 13.394127], [2.04843, 7.297152, 12.372194], [2.049863, 4.602294, 11.399989], [-0.00188, 6.411197, 10.520279], [2.051176, 8.2201, 9.64057], [2.05261, 5.525242, 8.668365], [4.106281, 7.302001, 7.646432], [0.000841, 4.536924, 7.034182], [2.05859, 6.343831, 5.726555]]}}, {"cell": "Σ5(210) tilt boundary with one Hf", "site": "in place of one Ag, 0.0 Å from site 4, 12 neighbours at 2.84–3.01 Å and the next at 3.90", "energy_from_the_grain_eV": -0.103, "k_mesh": [4, 4, 2], "energy_eV": -677269.8511504021, "stress_GPa": [[1.1594, 0.0084, -0.0411], [0.0084, 1.004, -0.0713], [-0.0411, -0.0713, -0.2567]], "total_site_moment_bohr_magnetons": 0.0, "start_made_by": "relaxation in the learned potential PET-OMat", "start_angstrom": {"symbols": ["Ag", "Ag", "Ag", "Ag", "Ag", "Ag", "Ag", "Ag", "Hf", "Ag", "Ag", "Ag", "Ag", "Ag", "Ag", "Ag", "Ag", "Ag", "Ag", "Ag", "Ag", "Ag", "Ag", "Ag", "Ag", "Ag", "Ag", "Ag", "Ag", "Ag", "Ag", "Ag", "Ag", "Ag", "Ag", "Ag", "Ag", "Ag", "Ag", "Ag", "Ag", "Ag", "Ag", "Ag", "Ag", "Ag", "Ag", "Ag", "Ag", "Ag", "Ag", "Ag", "Ag", "Ag", "Ag", "Ag", "Ag", "Ag", "Ag", "Ag", "Ag", "Ag", "Ag", "Ag", "Ag", "Ag", "Ag", "Ag", "Ag", "Ag", "Ag", "Ag", "Ag", "Ag", "Ag", "Ag", "Ag", "Ag", "Ag", "Ag", "Ag", "Ag", "Ag", "Ag", "Ag", "Ag", "Ag", "Ag"], "cell": [[8.2096, 0.0, 0.0], [0.0, 9.178612, 0.0], [-2.086607, -0.99435, 21.018016]], "positions": [[4.088925, 8.234807, 16.635782], [6.143003, 0.880853, 17.230151], [4.085161, 2.657559, 18.263669], [4.092164, -0.053072, 19.236849], [6.140063, 1.764583, 20.078423], [6.139448, -1.006295, 21.027915], [2.062228, 1.827049, 0.951549], [4.119431, 3.631378, 1.813749], [4.119818, 0.899347, 2.794556], [2.063934, 2.700868, 3.808344], [2.026867, -0.066628, 4.441037], [4.092536, 1.892283, 15.318131], [6.155271, 3.726507, 14.011135], [2.048271, 0.965499, 13.398881], [4.100977, 2.746173, 12.377272], [4.100848, 0.052787, 11.417619], [2.046402, 1.865064, 10.529087], [4.103218, 3.676884, 9.646312], [4.104767, 0.987703, 8.694945], [6.14669, 2.770393, 7.650042], [2.054945, 0.009275, 7.0583], [4.109441, 1.701907, 5.702434], [6.141898, 3.644928, 16.630396], [-0.015287, 5.46912, 17.238717], [6.140807, 7.243784, 18.271129], [6.13935, 4.536964, 19.234982], [-0.017795, 6.343207, 20.09397], [-0.013037, 3.586657, 21.030132], [4.119779, 6.429081, 0.95109], [6.174824, 8.221361, 1.816913], [6.163274, 5.512784, 2.780235], [4.11688, 7.304271, 3.836232], [4.117917, 4.512917, 4.431431], [6.149912, 6.485872, 15.320338], [-0.002361, 8.318155, 14.013248], [4.101289, 5.55188, 13.399857], [6.152815, 7.334221, 12.379745], [6.152995, 4.642637, 11.406352], [4.102598, 6.453203, 10.527388], [6.153764, 8.264933, 9.6521], [6.160452, 5.578899, 8.675695], [-0.000243, 7.362127, 7.634287], [4.103047, 4.605447, 7.048622], [6.164563, 6.353411, 5.735893], [-0.01641, 8.232184, 16.632466], [2.036269, 0.879138, 17.246253], [-0.012701, 2.658428, 18.264129], [-0.021363, -0.053536, 19.233855], [2.034435, 1.756772, 20.092372], [2.033332, -0.990182, 21.031378], [6.177887, 1.828341, 0.952621], [0.014736, 3.644163, 1.812595], [0.01423, 0.93312, 2.771494], [6.170701, 2.701191, 3.809902], [6.209078, -0.065256, 4.441401], [-0.009342, 1.890182, 15.318969], [2.044647, 3.728757, 14.009996], [6.150326, 0.962687, 13.397953], [-0.003784, 2.742557, 12.376834], [-0.002929, 0.05102, 11.407927], [6.158445, 1.865311, 10.52912], [-0.002813, 3.67925, 9.648728], [-0.001825, 0.987383, 8.678578], [2.061739, 2.770758, 7.655382], [6.152824, 0.008286, 7.057585], [0.005843, 1.796272, 5.749973], [2.036865, 3.64497, 16.62842], [4.091205, 5.469366, 17.234443], [2.036352, 7.239903, 18.258337], [2.036633, 4.53603, 19.239854], [4.086892, 6.344541, 20.094294], [4.081676, 3.585834, 21.030716], [0.014741, 6.393484, 0.93689], [2.063495, 8.220969, 1.816649], [2.072759, 5.513268, 2.780035], [0.011779, 7.271905, 3.772288], [0.013441, 4.545993, 4.428279], [2.040068, 6.479631, 15.314386], [4.098606, 8.314211, 14.017859], [-0.007254, 5.554649, 13.391855], [2.049177, 7.331984, 12.378229], [2.050574, 4.642715, 11.406547], [-0.003763, 6.455443, 10.524264], [2.051614, 8.265286, 9.652306], [2.047328, 5.579158, 8.677285], [4.105437, 7.359895, 7.650227], [-0.000149, 4.587567, 7.045778], [2.055573, 6.356886, 5.736464]]}, "relaxed_by_dft_angstrom": {"symbols": ["Ag", "Ag", "Ag", "Ag", "Ag", "Ag", "Ag", "Ag", "Hf", "Ag", "Ag", "Ag", "Ag", "Ag", "Ag", "Ag", "Ag", "Ag", "Ag", "Ag", "Ag", "Ag", "Ag", "Ag", "Ag", "Ag", "Ag", "Ag", "Ag", "Ag", "Ag", "Ag", "Ag", "Ag", "Ag", "Ag", "Ag", "Ag", "Ag", "Ag", "Ag", "Ag", "Ag", "Ag", "Ag", "Ag", "Ag", "Ag", "Ag", "Ag", "Ag", "Ag", "Ag", "Ag", "Ag", "Ag", "Ag", "Ag", "Ag", "Ag", "Ag", "Ag", "Ag", "Ag", "Ag", "Ag", "Ag", "Ag", "Ag", "Ag", "Ag", "Ag", "Ag", "Ag", "Ag", "Ag", "Ag", "Ag", "Ag", "Ag", "Ag", "Ag", "Ag", "Ag", "Ag", "Ag", "Ag", "Ag"], "cell": [[8.2096, 0.0, 0.0], [0.0, 9.178612, 0.0], [-2.086607, -0.99435, 21.018016]], "positions": [[4.082757, 8.222406, 16.631145], [6.142985, 0.863452, 17.214503], [4.086417, 2.653298, 18.254601], [4.092438, -0.052794, 19.231504], [6.139627, 1.767269, 20.071351], [6.137833, -0.999654, 21.022307], [2.060751, 1.838254, 0.953154], [4.120683, 3.644423, 1.79599], [4.117502, 0.928373, 2.815293], [2.040233, 2.702209, 3.829899], [2.027376, -0.077222, 4.450569], [4.093308, 1.87898, 15.316347], [6.154476, 3.723862, 14.010837], [2.048737, 0.954315, 13.414463], [4.100651, 2.742135, 12.381909], [4.100319, 0.050969, 11.422564], [2.04968, 1.865379, 10.537664], [4.101985, 3.676627, 9.642445], [4.103702, 0.987113, 8.701125], [6.145905, 2.77969, 7.657381], [2.054102, 0.019853, 7.060899], [4.108764, 1.720996, 5.723178], [6.141305, 3.631812, 16.623343], [-0.015646, 5.456845, 17.220815], [6.141199, 7.240685, 18.256637], [6.140276, 4.541496, 19.229158], [-0.018089, 6.349963, 20.085698], [-0.016818, 3.592823, 21.024632], [4.11899, 6.436935, 0.949045], [6.168539, 8.228797, 1.81369], [6.164835, 5.510731, 2.778427], [4.116456, 7.291429, 3.8371], [4.117961, 4.484874, 4.422473], [6.146796, 6.46856, 15.317028], [-0.004271, 8.30931, 14.018543], [4.100953, 5.544017, 13.402052], [6.15339, 7.331932, 12.379209], [6.150981, 4.643296, 11.401226], [4.101949, 6.454772, 10.526115], [6.154039, 8.268339, 9.657318], [6.158115, 5.586185, 8.674591], [-0.000697, 7.37115, 7.618346], [4.10358, 4.6146, 7.038389], [6.155434, 6.363161, 5.735468], [-0.007773, 8.223046, 16.630049], [2.035971, 0.873089, 17.233461], [-0.014884, 2.654024, 18.256115], [-0.022622, -0.053256, 19.233878], [2.035238, 1.761081, 20.076178], [2.034751, -0.978867, 21.029749], [6.178501, 1.838131, 0.952844], [0.013985, 3.648001, 1.813994], [0.013485, 0.927323, 2.774199], [6.194968, 2.702042, 3.832275], [6.206548, -0.076435, 4.45005], [-0.008349, 1.881309, 15.312006], [2.047853, 3.720509, 14.014478], [6.151755, 0.955507, 13.407347], [-0.003074, 2.740743, 12.382924], [-0.001868, 0.049827, 11.414714], [6.154137, 1.866351, 10.538408], [-0.001283, 3.680288, 9.65453], [-0.001257, 0.98832, 8.692404], [2.062182, 2.780389, 7.657308], [6.154233, 0.020379, 7.059651], [0.007126, 1.797473, 5.767091], [2.037038, 3.6375, 16.626323], [4.090118, 5.457747, 17.222512], [2.036054, 7.23793, 18.255729], [2.035359, 4.542295, 19.236237], [4.08806, 6.348953, 20.087436], [4.084667, 3.592573, 21.022572], [0.014395, 6.407297, 0.939808], [2.068728, 8.228929, 1.81267], [2.072263, 5.51082, 2.778546], [0.012644, 7.274861, 3.782396], [0.014191, 4.556363, 4.437063], [2.041041, 6.456735, 15.313325], [4.100823, 8.305587, 14.020251], [-0.005664, 5.545269, 13.393829], [2.048424, 7.32916, 12.380321], [2.052651, 4.641551, 11.405646], [-0.002463, 6.45788, 10.519703], [2.05107, 8.265467, 9.656761], [2.04951, 5.583813, 8.677689], [4.104626, 7.37184, 7.642744], [-0.00103, 4.593437, 7.048571], [2.066589, 6.364373, 5.73763]]}}, {"cell": "Σ5(210) tilt boundary with one Hf", "site": "in place of one Ag, 0.1 Å from site 2, 11 neighbours at 2.84–3.03 Å and the next at 3.70", "energy_from_the_grain_eV": -0.081, "k_mesh": [4, 4, 2], "energy_eV": -677269.829366925, "stress_GPa": [[1.155, 0.0033, -0.0351], [0.0033, 1.0747, -0.1348], [-0.0351, -0.1348, -0.169]], "total_site_moment_bohr_magnetons": 0.0, "start_made_by": "relaxation in the learned potential PET-OMat", "start_angstrom": {"symbols": ["Ag", "Ag", "Ag", "Ag", "Ag", "Ag", "Ag", "Ag", "Ag", "Ag", "Ag", "Ag", "Ag", "Ag", "Ag", "Ag", "Ag", "Ag", "Ag", "Ag", "Ag", "Ag", "Ag", "Ag", "Ag", "Ag", "Ag", "Ag", "Ag", "Ag", "Ag", "Ag", "Ag", "Ag", "Ag", "Ag", "Ag", "Ag", "Ag", "Ag", "Ag", "Ag", "Ag", "Ag", "Ag", "Ag", "Ag", "Ag", "Ag", "Ag", "Ag", "Ag", "Ag", "Ag", "Ag", "Ag", "Ag", "Hf", "Ag", "Ag", "Ag", "Ag", "Ag", "Ag", "Ag", "Ag", "Ag", "Ag", "Ag", "Ag", "Ag", "Ag", "Ag", "Ag", "Ag", "Ag", "Ag", "Ag", "Ag", "Ag", "Ag", "Ag", "Ag", "Ag", "Ag", "Ag", "Ag", "Ag"], "cell": [[8.2096, 0.0, 0.0], [0.0, 9.178612, 0.0], [-2.086607, -0.99435, 21.018016]], "positions": [[4.07165, 8.298149, 16.63778], [6.143887, 0.93307, 17.188353], [4.09277, 2.710148, 18.269178], [4.092988, 0.006516, 19.244788], [6.141256, 1.813854, 20.085309], [6.140364, -0.938432, 21.03959], [2.067088, 1.888055, 0.95925], [4.119909, 3.696131, 1.810117], [4.119369, 0.988899, 2.784203], [2.065538, 2.763085, 3.82059], [2.066273, -0.003514, 4.417326], [4.118625, 1.869552, 15.28665], [6.153415, 3.657943, 14.01301], [2.047962, 0.909445, 13.407292], [4.092443, 2.688714, 12.371281], [4.094076, -0.019563, 11.409405], [2.048546, 1.795393, 10.520008], [4.101774, 3.607259, 9.640393], [4.100889, 0.913059, 8.673504], [6.156041, 2.691952, 7.652645], [2.049401, -0.071853, 7.036451], [4.109841, 1.751299, 5.735147], [6.142161, 3.706905, 16.631406], [-0.02391, 5.529749, 17.263032], [6.141997, 7.314298, 18.273866], [6.14105, 4.593036, 19.238158], [-0.017955, 6.408029, 20.100032], [-0.018306, 3.648679, 21.032634], [4.120611, 6.476337, 0.956413], [6.173943, 8.284754, 1.812301], [6.171673, 5.574181, 2.779897], [4.118665, 7.351938, 3.811854], [4.117539, 4.588498, 4.416687], [6.148495, 6.535484, 15.333733], [0.025553, 8.242551, 14.022428], [4.093583, 5.482323, 13.411159], [6.151321, 7.258438, 12.394847], [6.153724, 4.567208, 11.400889], [4.10825, 6.383956, 10.523887], [6.15293, 8.192747, 9.646804], [6.154819, 5.498165, 8.675718], [-0.007138, 7.281141, 7.652342], [4.101925, 4.515429, 7.037204], [6.161947, 6.337123, 5.730945], [0.002934, 8.296227, 16.636762], [2.037559, 0.948609, 17.25272], [-0.017884, 2.710664, 18.268517], [-0.019904, 0.006467, 19.243513], [2.035814, 1.812994, 20.098669], [2.034827, -0.9386, 21.040892], [6.174933, 1.889026, 0.959099], [0.015651, 3.695273, 1.809215], [0.01494, 0.988589, 2.784276], [6.169936, 2.762667, 3.82121], [6.17091, -0.001657, 4.417298], [-0.032163, 1.870227, 15.287685], [2.044636, 3.676653, 14.012329], [6.152181, 0.868702, 13.370159], [0.001982, 2.686006, 12.371068], [0.001742, -0.019959, 11.408659], [6.152932, 1.78454, 10.544369], [-0.003837, 3.606336, 9.639354], [-0.001753, 0.911412, 8.67421], [2.050352, 2.689407, 7.656096], [6.154257, -0.071941, 7.040788], [0.004215, 1.749299, 5.734838], [2.038432, 3.703584, 16.640071], [4.101102, 5.530732, 17.261099], [2.037005, 7.302629, 18.278996], [2.037288, 4.594001, 19.246376], [4.089647, 6.408742, 20.099315], [4.089196, 3.648545, 21.032881], [0.016054, 6.474668, 0.954454], [2.066857, 8.284646, 1.813539], [2.066386, 5.575114, 2.781231], [0.012169, 7.351253, 3.814217], [0.014089, 4.588087, 4.417227], [2.041682, 6.437706, 15.340085], [4.069467, 8.240531, 14.023417], [-0.001274, 5.484655, 13.406285], [2.048246, 7.253893, 12.359744], [2.04714, 4.583878, 11.39255], [-0.011717, 6.384883, 10.522733], [2.049585, 8.187487, 9.627385], [2.049935, 5.50195, 8.670907], [4.108944, 7.280957, 7.653362], [-0.00143, 4.516469, 7.037565], [2.058215, 6.345814, 5.736187]]}, "relaxed_by_dft_angstrom": {"symbols": ["Ag", "Ag", "Ag", "Ag", "Ag", "Ag", "Ag", "Ag", "Ag", "Ag", "Ag", "Ag", "Ag", "Ag", "Ag", "Ag", "Ag", "Ag", "Ag", "Ag", "Ag", "Ag", "Ag", "Ag", "Ag", "Ag", "Ag", "Ag", "Ag", "Ag", "Ag", "Ag", "Ag", "Ag", "Ag", "Ag", "Ag", "Ag", "Ag", "Ag", "Ag", "Ag", "Ag", "Ag", "Ag", "Ag", "Ag", "Ag", "Ag", "Ag", "Ag", "Ag", "Ag", "Ag", "Ag", "Ag", "Ag", "Hf", "Ag", "Ag", "Ag", "Ag", "Ag", "Ag", "Ag", "Ag", "Ag", "Ag", "Ag", "Ag", "Ag", "Ag", "Ag", "Ag", "Ag", "Ag", "Ag", "Ag", "Ag", "Ag", "Ag", "Ag", "Ag", "Ag", "Ag", "Ag", "Ag", "Ag"], "cell": [[8.2096, 0.0, 0.0], [0.0, 9.178612, 0.0], [-2.086607, -0.99435, 21.018016]], "positions": [[4.083987, 8.302915, 16.62933], [6.142524, 0.943834, 17.16103], [4.094893, 2.709768, 18.272716], [4.094684, 0.003175, 19.243017], [6.139766, 1.810931, 20.083858], [6.139269, -0.940353, 21.035985], [2.065517, 1.886764, 0.968028], [4.119858, 3.69497, 1.807891], [4.118386, 0.992195, 2.789541], [2.06512, 2.77161, 3.832867], [2.066285, 0.002423, 4.420907], [4.075647, 1.890462, 15.311751], [6.151782, 3.669622, 14.018481], [2.04806, 0.913282, 13.404256], [4.099468, 2.682505, 12.378003], [4.099913, -0.023631, 11.4157], [2.047649, 1.790179, 10.517874], [4.105958, 3.59624, 9.6389], [4.104161, 0.907304, 8.670736], [6.155935, 2.692246, 7.654087], [2.048256, -0.064399, 7.033804], [4.115931, 1.771706, 5.732234], [6.142097, 3.718028, 16.627877], [-0.023507, 5.530678, 17.25993], [6.141311, 7.315916, 18.269353], [6.140354, 4.593413, 19.240447], [-0.016816, 6.406222, 20.099474], [-0.021071, 3.646464, 21.036936], [4.120215, 6.476127, 0.961327], [6.174226, 8.285791, 1.811831], [6.171989, 5.578999, 2.779983], [4.1197, 7.360405, 3.821303], [4.120024, 4.590499, 4.416879], [6.148561, 6.518438, 15.320251], [0.056501, 8.223014, 14.027371], [4.095087, 5.47853, 13.397911], [6.153114, 7.262735, 12.394896], [6.151951, 4.566415, 11.398567], [4.110617, 6.379337, 10.508577], [6.154269, 8.188996, 9.641208], [6.154466, 5.496372, 8.666776], [-0.005373, 7.283947, 7.629808], [4.10486, 4.518025, 7.031741], [6.162839, 6.347198, 5.721006], [-0.007955, 8.303225, 16.632606], [2.03756, 0.939787, 17.264162], [-0.021758, 2.707923, 18.273308], [-0.022414, 0.002701, 19.247408], [2.036223, 1.807305, 20.100593], [2.035575, -0.940926, 21.042975], [6.175565, 1.88438, 0.963512], [0.016275, 3.694997, 1.808837], [0.015169, 0.990373, 2.784963], [6.170601, 2.770666, 3.821801], [6.170643, 0.006161, 4.418539], [0.010367, 1.89063, 15.310388], [2.048279, 3.6811, 14.016795], [6.149122, 0.855735, 13.459795], [-0.005322, 2.681674, 12.379659], [-0.004818, -0.024493, 11.415154], [6.153823, 1.767296, 10.567138], [-0.008108, 3.598491, 9.640618], [-0.004333, 0.910513, 8.669083], [2.051761, 2.69599, 7.645878], [6.156579, -0.070063, 7.033938], [0.003689, 1.770164, 5.72852], [2.037494, 3.70091, 16.646129], [4.0983, 5.530625, 17.257454], [2.037096, 7.303884, 18.274386], [2.035396, 4.59129, 19.255047], [4.088396, 6.406861, 20.098935], [4.090413, 3.646501, 21.036511], [0.016509, 6.475545, 0.956705], [2.066664, 8.286174, 1.8135], [2.066554, 5.579786, 2.784289], [0.011525, 7.360547, 3.822293], [0.012669, 4.593302, 4.417176], [2.041607, 6.413282, 15.343461], [4.037902, 8.219992, 14.024559], [0.00025, 5.480234, 13.397032], [2.04678, 7.244228, 12.332156], [2.048099, 4.570147, 11.381735], [-0.012688, 6.378959, 10.508138], [2.048714, 8.189154, 9.626653], [2.049992, 5.503215, 8.659739], [4.107442, 7.286327, 7.626926], [-0.005786, 4.514706, 7.0306], [2.059943, 6.352702, 5.72632]]}}, {"cell": "Σ5(210) tilt boundary with one Hf", "site": "in place of one Ag, 0.0 Å from site 6, 12 neighbours at 2.81–2.99 Å and the next at 4.06", "energy_from_the_grain_eV": -0.076, "k_mesh": [4, 4, 2], "energy_eV": -677269.8233038621, "stress_GPa": [[1.0988, 0.0088, -0.0338], [0.0088, 1.0522, 0.0903], [-0.0338, 0.0903, -0.3178]], "total_site_moment_bohr_magnetons": 0.0, "start_made_by": "relaxation in the learned potential PET-OMat", "start_angstrom": {"symbols": ["Ag", "Ag", "Ag", "Ag", "Ag", "Ag", "Ag", "Ag", "Ag", "Ag", "Ag", "Ag", "Ag", "Ag", "Ag", "Ag", "Ag", "Ag", "Ag", "Ag", "Ag", "Ag", "Ag", "Ag", "Ag", "Ag", "Ag", "Ag", "Ag", "Ag", "Ag", "Ag", "Ag", "Ag", "Ag", "Ag", "Ag", "Ag", "Ag", "Ag", "Ag", "Ag", "Ag", "Ag", "Ag", "Ag", "Ag", "Ag", "Ag", "Ag", "Ag", "Ag", "Ag", "Ag", "Ag", "Ag", "Ag", "Ag", "Ag", "Ag", "Ag", "Ag", "Ag", "Ag", "Ag", "Ag", "Ag", "Ag", "Ag", "Ag", "Ag", "Ag", "Ag", "Hf", "Ag", "Ag", "Ag", "Ag", "Ag", "Ag", "Ag", "Ag", "Ag", "Ag", "Ag", "Ag", "Ag", "Ag"], "cell": [[8.2096, 0.0, 0.0], [0.0, 9.178612, 0.0], [-2.086607, -0.99435, 21.018016]], "positions": [[4.086046, 8.25276, 16.630649], [6.14456, 0.899998, 17.235194], [4.086542, 2.680053, 18.265857], [4.085777, -0.013654, 19.219847], [6.13886, 1.788468, 20.093619], [6.130429, -0.964123, 21.027493], [2.065973, 1.87839, 0.953173], [4.127788, 3.677991, 1.814699], [4.111103, 0.974544, 2.785599], [2.063185, 2.747673, 3.827716], [2.065225, -0.001736, 4.457786], [4.095447, 1.885154, 15.320975], [6.153502, 3.695946, 14.012354], [2.046986, 0.932252, 13.402337], [4.102297, 2.706878, 12.379537], [4.105218, 0.012652, 11.408106], [2.051965, 1.820989, 10.527874], [4.103446, 3.628755, 9.645851], [4.110461, 0.934697, 8.680575], [6.15916, 2.711455, 7.655951], [2.053651, -0.058202, 7.081709], [4.120527, 1.763593, 5.737691], [6.136274, 3.661566, 16.63124], [-0.016964, 5.485176, 17.213291], [6.134985, 7.267674, 18.262285], [6.134161, 4.562215, 19.23037], [-0.019706, 6.380609, 20.072734], [-0.01981, 3.634111, 21.0241], [4.123515, 6.448844, 0.941398], [6.171367, 8.266096, 1.808385], [6.170499, 5.561446, 2.782749], [4.099806, 7.350749, 3.789691], [4.112906, 4.589257, 4.420498], [6.144301, 6.48177, 15.320444], [-0.003804, 8.286873, 14.011281], [4.102721, 5.520651, 13.40701], [6.154392, 7.29548, 12.383199], [6.155132, 4.599717, 11.409085], [4.107879, 6.406589, 10.533966], [6.157685, 8.217217, 9.651296], [6.157514, 5.516416, 8.676592], [-0.002233, 7.295903, 7.667583], [4.099043, 4.533193, 7.0399], [6.163702, 6.349346, 5.737392], [-0.017039, 8.253034, 16.63344], [2.03032, 0.90089, 17.233889], [-0.017875, 2.685384, 18.269087], [-0.019551, -0.019864, 19.234779], [2.031608, 1.787417, 20.092345], [2.038696, -0.963453, 21.029055], [6.170724, 1.864536, 0.957089], [0.003825, 3.678355, 1.815673], [0.01878, 0.974539, 2.785747], [6.168949, 2.76745, 3.831931], [6.168814, -0.011445, 4.418617], [-0.01098, 1.892352, 15.316597], [2.050721, 3.698315, 14.009947], [6.154878, 0.932217, 13.399001], [-0.001936, 2.709362, 12.377824], [-0.002443, 0.013446, 11.407737], [6.15643, 1.821686, 10.529301], [0.001667, 3.629701, 9.646702], [-0.004283, 0.935527, 8.679215], [2.05419, 2.703903, 7.646178], [6.157687, -0.056555, 7.041681], [-0.001413, 1.764114, 5.737873], [2.036823, 3.661235, 16.629726], [4.086444, 5.490004, 17.235234], [2.038296, 7.268235, 18.264323], [2.036952, 4.561664, 19.228819], [4.085694, 6.375487, 20.086535], [4.084385, 3.604671, 21.022065], [0.008783, 6.448344, 0.941509], [2.066192, 8.274648, 1.807742], [2.065426, 5.551196, 2.771456], [0.028844, 7.350868, 3.789188], [0.016324, 4.589927, 4.420812], [2.043919, 6.480116, 15.319754], [4.102352, 8.290199, 14.012202], [-0.00566, 5.520089, 13.406741], [2.05059, 7.290941, 12.388489], [2.052185, 4.601184, 11.404035], [-0.003536, 6.406196, 10.534712], [2.051739, 8.210247, 9.672067], [2.05313, 5.524591, 8.674446], [4.109932, 7.29592, 7.668081], [0.007112, 4.533122, 7.039919], [2.059023, 6.366069, 5.739196]]}, "relaxed_by_dft_angstrom": {"symbols": ["Ag", "Ag", "Ag", "Ag", "Ag", "Ag", "Ag", "Ag", "Ag", "Ag", "Ag", "Ag", "Ag", "Ag", "Ag", "Ag", "Ag", "Ag", "Ag", "Ag", "Ag", "Ag", "Ag", "Ag", "Ag", "Ag", "Ag", "Ag", "Ag", "Ag", "Ag", "Ag", "Ag", "Ag", "Ag", "Ag", "Ag", "Ag", "Ag", "Ag", "Ag", "Ag", "Ag", "Ag", "Ag", "Ag", "Ag", "Ag", "Ag", "Ag", "Ag", "Ag", "Ag", "Ag", "Ag", "Ag", "Ag", "Ag", "Ag", "Ag", "Ag", "Ag", "Ag", "Ag", "Ag", "Ag", "Ag", "Ag", "Ag", "Ag", "Ag", "Ag", "Ag", "Hf", "Ag", "Ag", "Ag", "Ag", "Ag", "Ag", "Ag", "Ag", "Ag", "Ag", "Ag", "Ag", "Ag", "Ag"], "cell": [[8.2096, 0.0, 0.0], [0.0, 9.178612, 0.0], [-2.086607, -0.99435, 21.018016]], "positions": [[4.089915, 8.246762, 16.625613], [6.145457, 0.893817, 17.218163], [4.085809, 2.678041, 18.255209], [4.08527, -0.01309, 19.215873], [6.138985, 1.789549, 20.087029], [6.128866, -0.958451, 21.026296], [2.067193, 1.88453, 0.948231], [4.131773, 3.675303, 1.814374], [4.113007, 0.978502, 2.796711], [2.065926, 2.756074, 3.832568], [2.061361, 0.003387, 4.47472], [4.094008, 1.876079, 15.316058], [6.155117, 3.690804, 14.014631], [2.0481, 0.927275, 13.406376], [4.102148, 2.706642, 12.383491], [4.104254, 0.013968, 11.410667], [2.051162, 1.820988, 10.528613], [4.099813, 3.629558, 9.650124], [4.110162, 0.934806, 8.685194], [6.15756, 2.713386, 7.665746], [2.05388, -0.056898, 7.089234], [4.12333, 1.772549, 5.747362], [6.142491, 3.652428, 16.626947], [-0.016623, 5.478893, 17.198802], [6.134601, 7.265702, 18.256518], [6.13342, 4.565113, 19.225384], [-0.017405, 6.386754, 20.067277], [-0.020457, 3.642502, 21.02517], [4.127657, 6.446381, 0.940791], [6.170464, 8.265718, 1.810468], [6.170794, 5.561855, 2.787048], [4.103988, 7.357326, 3.803589], [4.110475, 4.597738, 4.422739], [6.146717, 6.472219, 15.315273], [-0.000211, 8.281769, 14.012049], [4.103451, 5.514466, 13.416274], [6.154716, 7.294697, 12.386013], [6.154959, 4.60029, 11.407643], [4.10671, 6.406249, 10.539679], [6.156778, 8.216843, 9.658343], [6.156918, 5.516174, 8.678697], [-0.004189, 7.300918, 7.665154], [4.103874, 4.532524, 7.03876], [6.162247, 6.361812, 5.741004], [-0.020629, 8.24873, 16.627257], [2.02987, 0.892019, 17.212252], [-0.01685, 2.68406, 18.268027], [-0.017679, -0.022229, 19.230058], [2.031972, 1.789143, 20.084485], [2.040782, -0.958606, 21.02675], [6.169845, 1.864209, 0.954857], [4.5e-05, 3.676329, 1.814721], [0.018471, 0.980642, 2.792794], [6.169023, 2.774893, 3.84699], [6.172833, -0.007987, 4.424428], [-0.010011, 1.882508, 15.310104], [2.049826, 3.696787, 14.010183], [6.155266, 0.923474, 13.406979], [-0.001673, 2.710015, 12.380293], [-0.002518, 0.015098, 11.408381], [6.156926, 1.821815, 10.534173], [0.003972, 3.629284, 9.649218], [-0.00547, 0.933873, 8.682718], [2.053439, 2.708733, 7.637893], [6.1556, -0.053399, 7.043645], [-0.004617, 1.77453, 5.746133], [2.032105, 3.653165, 16.623086], [4.088339, 5.479282, 17.21512], [2.038661, 7.266405, 18.250804], [2.038225, 4.563853, 19.224933], [4.083691, 6.378869, 20.078786], [4.084275, 3.605395, 21.017097], [0.003675, 6.446681, 0.937792], [2.065315, 8.277993, 1.813826], [2.064843, 5.54457, 2.770918], [0.025063, 7.354471, 3.799655], [0.0197, 4.596197, 4.42455], [2.043444, 6.466846, 15.315253], [4.100158, 8.284519, 14.013617], [-0.005461, 5.514728, 13.409503], [2.050406, 7.289134, 12.388026], [2.051315, 4.604337, 11.399924], [-0.004315, 6.408353, 10.534019], [2.052298, 8.208108, 9.678531], [2.052552, 5.526791, 8.669862], [4.110139, 7.298794, 7.669843], [0.001402, 4.534154, 7.039784], [2.05951, 6.372776, 5.746666]]}}, {"cell": "clean Σ9(221) tilt boundary", "dft_version": "0.2.0", "k_mesh": [4, 4, 2], "energy_eV": -729973.9654584253, "stress_GPa": [[0.9094, 0.0, -0.0], [0.0, -0.1898, 0.0012], [-0.0, 0.0012, -0.1653]], "total_site_moment_bohr_magnetons": 0.0, "start_made_by": "relaxation in the learned potential PET-OMat", "start_angstrom": {"symbols": ["Ag", "Ag", "Ag", "Ag", "Ag", "Ag", "Ag", "Ag", "Ag", "Ag", "Ag", "Ag", "Ag", "Ag", "Ag", "Ag", "Ag", "Ag", "Ag", "Ag", "Ag", "Ag", "Ag", "Ag", "Ag", "Ag", "Ag", "Ag", "Ag", "Ag", "Ag", "Ag", "Ag", "Ag", "Ag", "Ag", "Ag", "Ag", "Ag", "Ag", "Ag", "Ag", "Ag", "Ag", "Ag", "Ag", "Ag", "Ag", "Ag", "Ag", "Ag", "Ag", "Ag", "Ag", "Ag", "Ag", "Ag", "Ag", "Ag", "Ag", "Ag", "Ag", "Ag", "Ag", "Ag", "Ag", "Ag", "Ag", "Ag", "Ag", "Ag", "Ag", "Ag", "Ag", "Ag", "Ag", "Ag", "Ag", "Ag", "Ag", "Ag", "Ag", "Ag", "Ag", "Ag", "Ag", "Ag", "Ag", "Ag", "Ag", "Ag", "Ag", "Ag", "Ag", "Ag", "Ag"], "cell": [[8.707596, 0.0, -0.0], [-0.0, 8.707596, -0.0], [0.0, -0.87076, 22.539511]], "positions": [[0.721107, 5.164327, 16.982692], [2.172373, 0.85327, 18.207372], [0.721107, 3.188183, 18.85959], [2.172373, 5.669962, 19.395938], [0.721107, -0.659623, 20.12996], [2.172373, 1.745143, 20.911504], [0.721107, 4.210205, 21.51801], [2.172373, 6.636723, 22.15543], [0.721107, 1.18628, 0.41057], [2.172373, 3.612797, 1.04799], [0.721107, 6.07786, 1.654497], [2.172373, 8.482626, 2.43604], [0.721107, 2.153041, 3.170062], [2.172373, 4.634819, 3.706411], [0.721107, 6.969732, 4.358628], [2.172373, 2.658675, 5.583309], [2.172373, 7.520952, 16.382705], [0.721107, 1.277627, 15.784224], [2.172373, 3.648886, 15.05628], [0.721107, 6.07953, 14.312937], [2.172373, -0.187838, 13.683051], [0.721107, 2.218915, 13.018023], [2.172373, 4.634779, 12.289835], [0.721107, 7.057175, 11.613167], [2.172373, 0.765828, 10.952833], [0.721107, 3.188224, 10.276165], [2.172373, 5.604088, 9.547977], [0.721107, 8.010841, 8.882949], [2.172373, 1.743473, 8.253064], [0.721107, 4.174116, 7.50972], [2.172373, 6.545376, 6.781776], [0.721107, 0.302051, 6.183296], [3.623639, 5.164327, 16.982692], [5.074905, 0.85327, 18.207372], [3.623639, 3.188183, 18.85959], [5.074905, 5.669962, 19.395938], [3.623639, -0.659623, 20.12996], [5.074905, 1.745143, 20.911504], [3.623639, 4.210205, 21.51801], [5.074905, 6.636723, 22.15543], [3.623639, 1.18628, 0.41057], [5.074905, 3.612797, 1.04799], [3.623639, 6.07786, 1.654497], [5.074905, 8.482626, 2.43604], [3.623639, 2.153041, 3.170062], [5.074905, 4.634819, 3.706411], [3.623639, 6.969732, 4.358628], [5.074905, 2.658675, 5.583309], [5.074905, 7.520952, 16.382705], [3.623639, 1.277627, 15.784224], [5.074905, 3.648886, 15.05628], [3.623639, 6.07953, 14.312937], [5.074905, -0.187838, 13.683051], [3.623639, 2.218915, 13.018023], [5.074905, 4.634779, 12.289835], [3.623639, 7.057175, 11.613167], [5.074905, 0.765828, 10.952833], [3.623639, 3.188224, 10.276165], [5.074905, 5.604088, 9.547977], [3.623639, 8.010841, 8.882949], [5.074905, 1.743473, 8.253064], [3.623639, 4.174116, 7.50972], [5.074905, 6.545376, 6.781776], [3.623639, 0.302051, 6.183296], [6.526171, 5.164327, 16.982692], [7.977437, 0.85327, 18.207372], [6.526171, 3.188183, 18.85959], [7.977437, 5.669962, 19.395938], [6.526171, -0.659623, 20.12996], [7.977437, 1.745143, 20.911504], [6.526171, 4.210205, 21.51801], [7.977437, 6.636723, 22.15543], [6.526171, 1.18628, 0.41057], [7.977437, 3.612797, 1.04799], [6.526171, 6.07786, 1.654497], [7.977437, 8.482626, 2.43604], [6.526171, 2.153041, 3.170062], [7.977437, 4.634819, 3.706411], [6.526171, 6.969732, 4.358628], [7.977437, 2.658675, 5.583309], [7.977437, 7.520952, 16.382705], [6.526171, 1.277627, 15.784224], [7.977437, 3.648886, 15.05628], [6.526171, 6.07953, 14.312937], [7.977437, -0.187838, 13.683051], [6.526171, 2.218915, 13.018023], [7.977437, 4.634779, 12.289835], [6.526171, 7.057175, 11.613167], [7.977437, 0.765828, 10.952833], [6.526171, 3.188224, 10.276165], [7.977437, 5.604088, 9.547977], [6.526171, 8.010841, 8.882949], [7.977437, 1.743473, 8.253064], [6.526171, 4.174116, 7.50972], [7.977437, 6.545376, 6.781776], [6.526171, 0.302051, 6.183296]]}, "relaxed_by_dft_angstrom": {"symbols": ["Ag", "Ag", "Ag", "Ag", "Ag", "Ag", "Ag", "Ag", "Ag", "Ag", "Ag", "Ag", "Ag", "Ag", "Ag", "Ag", "Ag", "Ag", "Ag", "Ag", "Ag", "Ag", "Ag", "Ag", "Ag", "Ag", "Ag", "Ag", "Ag", "Ag", "Ag", "Ag", "Ag", "Ag", "Ag", "Ag", "Ag", "Ag", "Ag", "Ag", "Ag", "Ag", "Ag", "Ag", "Ag", "Ag", "Ag", "Ag", "Ag", "Ag", "Ag", "Ag", "Ag", "Ag", "Ag", "Ag", "Ag", "Ag", "Ag", "Ag", "Ag", "Ag", "Ag", "Ag", "Ag", "Ag", "Ag", "Ag", "Ag", "Ag", "Ag", "Ag", "Ag", "Ag", "Ag", "Ag", "Ag", "Ag", "Ag", "Ag", "Ag", "Ag", "Ag", "Ag", "Ag", "Ag", "Ag", "Ag", "Ag", "Ag", "Ag", "Ag", "Ag", "Ag", "Ag", "Ag"], "cell": [[8.707596, 0.0, 0.0], [0.0, 8.707596, 0.0], [0.0, -0.87076, 22.539511]], "positions": [[0.721107, 5.164327, 16.982692], [2.172373, 0.85327, 18.207372], [0.721107, 3.188183, 18.85959], [2.172373, 5.669962, 19.395938], [0.721107, -0.659623, 20.12996], [2.172373, 1.745143, 20.911504], [0.721107, 4.210205, 21.51801], [2.172373, 6.636723, 22.15543], [0.721107, 1.18628, 0.41057], [2.172373, 3.612797, 1.04799], [0.721107, 6.07786, 1.654497], [2.172373, 8.482626, 2.43604], [0.721107, 2.153041, 3.170062], [2.172373, 4.634819, 3.706411], [0.721107, 6.969732, 4.358628], [2.172373, 2.658675, 5.583309], [2.172373, 7.520952, 16.382705], [0.721107, 1.277627, 15.784224], [2.172373, 3.648886, 15.05628], [0.721107, 6.07953, 14.312937], [2.172373, -0.187838, 13.683051], [0.721107, 2.218915, 13.018023], [2.172373, 4.634779, 12.289835], [0.721107, 7.057175, 11.613167], [2.172373, 0.765828, 10.952833], [0.721107, 3.188224, 10.276165], [2.172373, 5.604088, 9.547977], [0.721107, 8.010841, 8.882949], [2.172373, 1.743473, 8.253064], [0.721107, 4.174116, 7.50972], [2.172373, 6.545376, 6.781776], [0.721107, 0.302051, 6.183296], [3.623639, 5.164327, 16.982692], [5.074905, 0.85327, 18.207372], [3.623639, 3.188183, 18.85959], [5.074905, 5.669962, 19.395938], [3.623639, -0.659623, 20.12996], [5.074905, 1.745143, 20.911504], [3.623639, 4.210205, 21.51801], [5.074905, 6.636723, 22.15543], [3.623639, 1.18628, 0.41057], [5.074905, 3.612797, 1.04799], [3.623639, 6.07786, 1.654497], [5.074905, 8.482626, 2.43604], [3.623639, 2.153041, 3.170062], [5.074905, 4.634819, 3.706411], [3.623639, 6.969732, 4.358628], [5.074905, 2.658675, 5.583309], [5.074905, 7.520952, 16.382705], [3.623639, 1.277627, 15.784224], [5.074905, 3.648886, 15.05628], [3.623639, 6.07953, 14.312937], [5.074905, -0.187838, 13.683051], [3.623639, 2.218915, 13.018023], [5.074905, 4.634779, 12.289835], [3.623639, 7.057175, 11.613167], [5.074905, 0.765828, 10.952833], [3.623639, 3.188224, 10.276165], [5.074905, 5.604088, 9.547977], [3.623639, 8.010841, 8.882949], [5.074905, 1.743473, 8.253064], [3.623639, 4.174116, 7.50972], [5.074905, 6.545376, 6.781776], [3.623639, 0.302051, 6.183296], [6.526171, 5.164327, 16.982692], [7.977437, 0.85327, 18.207372], [6.526171, 3.188183, 18.85959], [7.977437, 5.669962, 19.395938], [6.526171, -0.659623, 20.12996], [7.977437, 1.745143, 20.911504], [6.526171, 4.210205, 21.51801], [7.977437, 6.636723, 22.15543], [6.526171, 1.18628, 0.41057], [7.977437, 3.612797, 1.04799], [6.526171, 6.07786, 1.654497], [7.977437, 8.482626, 2.43604], [6.526171, 2.153041, 3.170062], [7.977437, 4.634819, 3.706411], [6.526171, 6.969732, 4.358628], [7.977437, 2.658675, 5.583309], [7.977437, 7.520952, 16.382705], [6.526171, 1.277627, 15.784224], [7.977437, 3.648886, 15.05628], [6.526171, 6.07953, 14.312937], [7.977437, -0.187838, 13.683051], [6.526171, 2.218915, 13.018023], [7.977437, 4.634779, 12.289835], [6.526171, 7.057175, 11.613167], [7.977437, 0.765828, 10.952833], [6.526171, 3.188224, 10.276165], [7.977437, 5.604088, 9.547977], [6.526171, 8.010841, 8.882949], [7.977437, 1.743473, 8.253064], [6.526171, 4.174116, 7.50972], [7.977437, 6.545376, 6.781776], [6.526171, 0.302051, 6.183296]]}}, {"cell": "Σ9(221) tilt boundary with one Hf", "site": "in place of one Ag, 0.1 Å from site 10, with like sites only 2.90 Å apart, 12 neighbours at 2.87–2.96 Å and the next at 4.04", "energy_from_the_grain_eV": 0.049, "k_mesh": [4, 4, 2], "energy_eV": -738102.4294561712, "stress_GPa": [[0.6324, -0.0, -0.0], [-0.0, -0.3481, -0.017], [-0.0, -0.017, -0.1911]], "total_site_moment_bohr_magnetons": 0.0, "start_made_by": "relaxation in the learned potential PET-OMat", "start_angstrom": {"symbols": ["Ag", "Ag", "Ag", "Ag", "Ag", "Ag", "Ag", "Ag", "Ag", "Ag", "Ag", "Ag", "Ag", "Ag", "Ag", "Ag", "Ag", "Ag", "Ag", "Ag", "Ag", "Ag", "Ag", "Ag", "Ag", "Ag", "Ag", "Ag", "Ag", "Ag", "Ag", "Ag", "Ag", "Ag", "Ag", "Ag", "Ag", "Ag", "Ag", "Ag", "Ag", "Ag", "Ag", "Ag", "Ag", "Ag", "Ag", "Ag", "Ag", "Ag", "Ag", "Ag", "Ag", "Ag", "Ag", "Ag", "Ag", "Ag", "Ag", "Ag", "Ag", "Ag", "Ag", "Ag", "Ag", "Ag", "Ag", "Ag", "Ag", "Ag", "Ag", "Ag", "Ag", "Hf", "Ag", "Ag", "Ag", "Ag", "Ag", "Ag", "Ag", "Ag", "Ag", "Ag", "Ag", "Ag", "Ag", "Ag", "Ag", "Ag", "Ag", "Ag", "Ag", "Ag", "Ag", "Ag"], "cell": [[8.707596, 0.0, 0.0], [0.0, 8.707596, 0.0], [0.0, -0.87076, 22.539511]], "positions": [[0.721558, 5.155411, 16.984347], [2.174677, 0.857142, 18.208442], [0.721821, 3.188854, 18.864462], [2.173956, 5.680734, 19.387259], [0.722067, -0.658194, 20.129099], [2.172459, 1.745963, 20.910882], [0.716832, 4.208835, 21.528671], [2.178568, 6.628444, 22.153103], [0.724192, 1.190656, 0.411114], [2.169865, 3.617474, 1.056112], [0.72362, 6.086527, 1.668638], [2.181231, 8.501153, 2.434721], [0.72122, 2.15347, 3.190281], [2.173007, 4.647724, 3.719718], [0.726889, 7.002086, 4.362335], [2.180824, 2.675418, 5.602461], [2.174341, 7.516852, 16.389589], [0.724461, 1.273094, 15.782738], [2.173415, 3.645337, 15.055426], [0.723529, 6.076428, 14.317343], [2.173886, -0.189425, 13.686704], [0.722363, 2.218446, 13.018608], [2.1742, 4.636123, 12.292483], [0.721887, 7.059184, 11.619954], [2.173066, 0.767028, 10.956081], [0.721499, 3.193162, 10.28044], [2.172348, 5.611258, 9.553975], [0.721447, 8.01194, 8.889746], [2.171323, 1.747817, 8.261315], [0.720045, 4.183277, 7.514423], [2.174435, 6.548798, 6.779713], [0.727073, 0.310169, 6.195537], [3.624583, 5.157819, 16.977935], [5.074489, 0.857142, 18.208442], [3.624583, 3.192696, 18.863882], [5.075211, 5.680734, 19.387259], [3.624583, -0.655024, 20.137621], [5.076707, 1.745963, 20.910882], [3.624583, 4.206476, 21.512692], [5.070599, 6.628444, 22.153103], [3.624583, 1.185871, 0.406208], [5.079301, 3.617474, 1.056112], [3.624583, 6.089891, 1.660908], [5.067935, 8.501153, 2.434721], [3.624583, 2.170161, 3.188232], [5.076159, 4.647724, 3.719718], [3.624583, 6.986833, 4.357553], [5.068342, 2.675418, 5.602461], [5.074826, 7.516852, 16.389589], [3.624583, 1.273764, 15.783362], [5.075752, 3.645337, 15.055426], [3.624583, 6.078324, 14.314828], [5.07528, -0.189425, 13.686704], [3.624583, 2.218845, 13.017816], [5.074966, 4.636123, 12.292483], [3.624583, 7.060257, 11.615219], [5.0761, 0.767028, 10.956081], [3.624583, 3.19141, 10.278373], [5.076818, 5.611258, 9.553975], [3.624583, 8.016057, 8.879244], [5.077843, 1.747817, 8.261315], [3.624583, 4.186241, 7.525753], [5.074732, 6.548798, 6.779713], [3.624583, 0.315072, 6.179747], [6.527608, 5.155411, 16.984347], [7.978381, 0.851761, 18.197111], [6.527345, 3.188854, 18.864462], [7.978381, 5.675653, 19.394023], [6.5271, -0.658194, 20.129099], [7.978381, 1.74796, 20.917145], [6.532335, 4.208835, 21.528671], [7.978381, 6.639281, 22.157557], [6.524974, 1.190656, 0.411114], [7.978381, 3.616364, 1.103735], [6.525546, 6.086527, 1.668638], [7.978381, 8.495234, 2.437382], [6.527946, 2.15347, 3.190281], [7.978381, 4.658346, 3.75966], [6.522278, 7.002086, 4.362335], [7.978381, 2.655575, 5.597668], [7.978381, 7.512616, 16.378785], [6.524705, 1.273094, 15.782738], [7.978381, 3.644793, 15.055755], [6.525637, 6.076428, 14.317343], [7.978381, -0.187905, 13.685552], [6.526804, 2.218446, 13.018608], [7.978381, 4.636206, 12.293839], [6.527279, 7.059184, 11.619954], [7.978381, 0.768905, 10.955014], [6.527667, 3.193162, 10.28044], [7.978381, 5.608839, 9.553927], [6.527719, 8.01194, 8.889746], [7.978381, 1.747559, 8.258924], [6.529121, 4.183277, 7.514423], [7.978381, 6.549941, 6.779898], [6.522093, 0.310169, 6.195537]]}, "relaxed_by_dft_angstrom": {"symbols": ["Ag", "Ag", "Ag", "Ag", "Ag", "Ag", "Ag", "Ag", "Ag", "Ag", "Ag", "Ag", "Ag", "Ag", "Ag", "Ag", "Ag", "Ag", "Ag", "Ag", "Ag", "Ag", "Ag", "Ag", "Ag", "Ag", "Ag", "Ag", "Ag", "Ag", "Ag", "Ag", "Ag", "Ag", "Ag", "Ag", "Ag", "Ag", "Ag", "Ag", "Ag", "Ag", "Ag", "Ag", "Ag", "Ag", "Ag", "Ag", "Ag", "Ag", "Ag", "Ag", "Ag", "Ag", "Ag", "Ag", "Ag", "Ag", "Ag", "Ag", "Ag", "Ag", "Ag", "Ag", "Ag", "Ag", "Ag", "Ag", "Ag", "Ag", "Ag", "Ag", "Ag", "Hf", "Ag", "Ag", "Ag", "Ag", "Ag", "Ag", "Ag", "Ag", "Ag", "Ag", "Ag", "Ag", "Ag", "Ag", "Ag", "Ag", "Ag", "Ag", "Ag", "Ag", "Ag", "Ag"], "cell": [[8.707596, 0.0, 0.0], [0.0, 8.707596, 0.0], [0.0, -0.87076, 22.539511]], "positions": [[0.721711, 5.154803, 16.983043], [2.178381, 0.859499, 18.211519], [0.722728, 3.18998, 18.856952], [2.174195, 5.692699, 19.381246], [0.719114, -0.663893, 20.11916], [2.172292, 1.748966, 20.909504], [0.718283, 4.21243, 21.521291], [2.176506, 6.630337, 22.153215], [0.727775, 1.185337, 0.405576], [2.173787, 3.615545, 1.05701], [0.72551, 6.086808, 1.669461], [2.17984, 8.502733, 2.443537], [0.721808, 2.140885, 3.199888], [2.172924, 4.645541, 3.720775], [0.726779, 6.997134, 4.359865], [2.180894, 2.678547, 5.601358], [2.175473, 7.519708, 16.405367], [0.723829, 1.274931, 15.788051], [2.174628, 3.640093, 15.067876], [0.726512, 6.079515, 14.324061], [2.174694, -0.187418, 13.691313], [0.724725, 2.219919, 13.020516], [2.175125, 4.632858, 12.298551], [0.721069, 7.059605, 11.625042], [2.173074, 0.766215, 10.952366], [0.720764, 3.194465, 10.278394], [2.171467, 5.610973, 9.559338], [0.72052, 8.010868, 8.886852], [2.170994, 1.744892, 8.255876], [0.721272, 4.188787, 7.508912], [2.174646, 6.547308, 6.776206], [0.726962, 0.310493, 6.184455], [3.624583, 5.162682, 16.976096], [5.070785, 0.859499, 18.211519], [3.624583, 3.198837, 18.849568], [5.074971, 5.692699, 19.381246], [3.624583, -0.659303, 20.128561], [5.076874, 1.748966, 20.909504], [3.624583, 4.207782, 21.504841], [5.07266, 6.630337, 22.153215], [3.624583, 1.184654, 0.403316], [5.075379, 3.615545, 1.05701], [3.624583, 6.088985, 1.656582], [5.069326, 8.502733, 2.443537], [3.624583, 2.161796, 3.190668], [5.076242, 4.645541, 3.720775], [3.624583, 6.980538, 4.354861], [5.068273, 2.678547, 5.601358], [5.073693, 7.519708, 16.405367], [3.624583, 1.278994, 15.787171], [5.074538, 3.640093, 15.067876], [3.624583, 6.08351, 14.316739], [5.074472, -0.187418, 13.691313], [3.624583, 2.220438, 13.012868], [5.074042, 4.632858, 12.298551], [3.624583, 7.061574, 11.615708], [5.076092, 0.766215, 10.952366], [3.624583, 3.193132, 10.268814], [5.0777, 5.610973, 9.559338], [3.624583, 8.014518, 8.870251], [5.078172, 1.744892, 8.255876], [3.624583, 4.194425, 7.515637], [5.07452, 6.547308, 6.776206], [3.624583, 0.315879, 6.162406], [6.527455, 5.154803, 16.983043], [7.978381, 0.852387, 18.199311], [6.526438, 3.18998, 18.856952], [7.978381, 5.675078, 19.389038], [6.530052, -0.663893, 20.11916], [7.978381, 1.748941, 20.909891], [6.530884, 4.21243, 21.521291], [7.978381, 6.639417, 22.16024], [6.521391, 1.185337, 0.405576], [7.978381, 3.610371, 1.105374], [6.523657, 6.086808, 1.669461], [7.978381, 8.499232, 2.440331], [6.527359, 2.140885, 3.199888], [7.978381, 4.655715, 3.773999], [6.522387, 6.997134, 4.359865], [7.978381, 2.659475, 5.604543], [7.978381, 7.513146, 16.389599], [6.525337, 1.274931, 15.788051], [7.978381, 3.637327, 15.067951], [6.522654, 6.079515, 14.324061], [7.978381, -0.186079, 13.691027], [6.524441, 2.219919, 13.020516], [7.978381, 4.636467, 12.30653], [6.528097, 7.059605, 11.625042], [7.978381, 0.771487, 10.958223], [6.528402, 3.194465, 10.278394], [7.978381, 5.607074, 9.558919], [6.528646, 8.010868, 8.886852], [7.978381, 1.742754, 8.259605], [6.527894, 4.188787, 7.508912], [7.978381, 6.545838, 6.774972], [6.522204, 0.310493, 6.184455]]}}, {"cell": "Σ9(221) tilt boundary with one Hf", "site": "in place of one Ag, 0.0 Å from site 9, with like sites only 2.90 Å apart, 12 neighbours at 2.89–2.97 Å and the next at 4.00", "energy_from_the_grain_eV": 0.123, "k_mesh": [4, 4, 2], "energy_eV": -738102.3548596575, "stress_GPa": [[0.594, -0.0, -0.0], [-0.0, -0.4358, 0.0433], [-0.0, 0.0433, -0.1482]], "total_site_moment_bohr_magnetons": 0.0, "start_made_by": "relaxation in the learned potential PET-OMat", "start_angstrom": {"symbols": ["Ag", "Ag", "Ag", "Ag", "Ag", "Ag", "Ag", "Ag", "Hf", "Ag", "Ag", "Ag", "Ag", "Ag", "Ag", "Ag", "Ag", "Ag", "Ag", "Ag", "Ag", "Ag", "Ag", "Ag", "Ag", "Ag", "Ag", "Ag", "Ag", "Ag", "Ag", "Ag", "Ag", "Ag", "Ag", "Ag", "Ag", "Ag", "Ag", "Ag", "Ag", "Ag", "Ag", "Ag", "Ag", "Ag", "Ag", "Ag", "Ag", "Ag", "Ag", "Ag", "Ag", "Ag", "Ag", "Ag", "Ag", "Ag", "Ag", "Ag", "Ag", "Ag", "Ag", "Ag", "Ag", "Ag", "Ag", "Ag", "Ag", "Ag", "Ag", "Ag", "Ag", "Ag", "Ag", "Ag", "Ag", "Ag", "Ag", "Ag", "Ag", "Ag", "Ag", "Ag", "Ag", "Ag", "Ag", "Ag", "Ag", "Ag", "Ag", "Ag", "Ag", "Ag", "Ag", "Ag"], "cell": [[8.707596, 0.0, 0.0], [0.0, 8.707596, 0.0], [0.0, -0.87076, 22.539511]], "positions": [[0.722051, 5.175539, 16.986645], [2.175598, 0.863329, 18.204937], [0.722051, 3.196126, 18.856321], [2.175674, 5.663462, 19.397425], [0.722051, -0.657641, 20.126966], [2.185042, 1.752373, 20.902397], [0.722051, 4.198179, 21.522869], [2.180276, 6.622439, 22.152497], [0.722051, 1.169597, 0.385043], [2.176458, 3.606018, 1.053639], [0.722051, 6.074632, 1.657757], [2.172877, 8.473474, 2.450044], [0.722051, 2.133407, 3.172416], [2.170615, 4.632554, 3.709455], [0.722051, 6.967725, 4.370384], [2.1738, 2.670189, 5.599122], [2.169962, 7.530283, 16.390996], [0.722051, 1.290161, 15.787901], [2.173224, 3.662106, 15.05888], [0.722051, 6.089485, 14.317203], [2.172429, -0.177887, 13.689146], [0.722051, 2.228986, 13.023485], [2.173288, 4.644493, 12.293182], [0.722051, 7.066562, 11.618368], [2.17319, 0.7755, 10.960373], [0.722051, 3.196616, 10.280641], [2.173482, 5.613807, 9.554037], [0.722051, 8.020659, 8.890433], [2.174817, 1.74968, 8.259824], [0.722051, 4.182713, 7.518903], [2.171611, 6.556113, 6.793307], [0.722051, 0.310479, 6.185995], [3.624704, 5.18207, 16.983243], [5.075849, 0.860456, 18.209882], [3.633966, 3.197856, 18.844806], [5.075849, 5.677764, 19.399359], [3.626447, -0.661334, 20.128141], [5.075849, 1.736345, 20.906825], [3.634627, 4.201717, 21.51561], [5.075849, 6.626224, 22.158853], [3.62179, 1.177223, 0.417864], [5.075849, 3.613752, 1.047651], [3.630221, 6.083704, 1.664095], [5.075849, 8.482692, 2.465263], [3.620851, 2.148411, 3.1822], [5.075849, 4.621448, 3.692137], [3.631065, 6.94443, 4.384194], [5.075849, 2.66696, 5.584871], [5.075849, 7.532756, 16.392113], [3.622978, 1.287264, 15.78773], [5.075849, 3.658618, 15.064817], [3.62417, 6.091786, 14.316749], [5.075849, -0.178292, 13.693596], [3.624157, 2.228884, 13.024951], [5.075849, 4.642722, 12.297933], [3.624915, 7.067668, 11.62043], [5.075849, 0.775864, 10.962803], [3.624673, 3.195902, 10.281755], [5.075849, 5.613216, 9.563601], [3.624378, 8.023947, 8.892651], [5.075849, 1.750662, 8.255696], [3.627495, 4.183563, 7.51897], [5.075849, 6.557602, 6.81442], [3.625011, 0.307061, 6.180171], [6.526994, 5.18207, 16.983243], [7.976101, 0.863329, 18.204937], [6.517732, 3.197856, 18.844806], [7.976024, 5.663462, 19.397425], [6.525252, -0.661334, 20.128141], [7.966656, 1.752373, 20.902397], [6.517071, 4.201717, 21.51561], [7.971422, 6.622439, 22.152497], [6.529908, 1.177223, 0.417864], [7.97524, 3.606018, 1.053639], [6.521477, 6.083704, 1.664095], [7.978821, 8.473474, 2.450044], [6.530847, 2.148411, 3.1822], [7.981083, 4.632554, 3.709455], [6.520633, 6.94443, 4.384194], [7.977898, 2.670189, 5.599122], [7.981737, 7.530283, 16.390996], [6.52872, 1.287264, 15.78773], [7.978475, 3.662106, 15.05888], [6.527528, 6.091786, 14.316749], [7.979269, -0.177887, 13.689146], [6.527541, 2.228884, 13.024951], [7.97841, 4.644493, 12.293182], [6.526783, 7.067668, 11.62043], [7.978509, 0.7755, 10.960373], [6.527025, 3.195902, 10.281755], [7.978216, 5.613807, 9.554037], [6.527321, 8.023947, 8.892651], [7.976882, 1.74968, 8.259824], [6.524204, 4.183563, 7.51897], [7.980088, 6.556113, 6.793307], [6.526687, 0.307061, 6.180171]]}, "relaxed_by_dft_angstrom": {"symbols": ["Ag", "Ag", "Ag", "Ag", "Ag", "Ag", "Ag", "Ag", "Hf", "Ag", "Ag", "Ag", "Ag", "Ag", "Ag", "Ag", "Ag", "Ag", "Ag", "Ag", "Ag", "Ag", "Ag", "Ag", "Ag", "Ag", "Ag", "Ag", "Ag", "Ag", "Ag", "Ag", "Ag", "Ag", "Ag", "Ag", "Ag", "Ag", "Ag", "Ag", "Ag", "Ag", "Ag", "Ag", "Ag", "Ag", "Ag", "Ag", "Ag", "Ag", "Ag", "Ag", "Ag", "Ag", "Ag", "Ag", "Ag", "Ag", "Ag", "Ag", "Ag", "Ag", "Ag", "Ag", "Ag", "Ag", "Ag", "Ag", "Ag", "Ag", "Ag", "Ag", "Ag", "Ag", "Ag", "Ag", "Ag", "Ag", "Ag", "Ag", "Ag", "Ag", "Ag", "Ag", "Ag", "Ag", "Ag", "Ag", "Ag", "Ag", "Ag", "Ag", "Ag", "Ag", "Ag", "Ag"], "cell": [[8.707596, 0.0, 0.0], [0.0, 8.707596, 0.0], [0.0, -0.87076, 22.539511]], "positions": [[0.722051, 5.178901, 16.986398], [2.175588, 0.85299, 18.21273], [0.722051, 3.186802, 18.838485], [2.171834, 5.671402, 19.392471], [0.722051, -0.65987, 20.129229], [2.186327, 1.755678, 20.901901], [0.722051, 4.206471, 21.509164], [2.183387, 6.621713, 22.157388], [0.722051, 1.169737, 0.402692], [2.176275, 3.615147, 1.053032], [0.722051, 6.077898, 1.659945], [2.175876, 8.473675, 2.474275], [0.722051, 2.132323, 3.188436], [2.168705, 4.627586, 3.713562], [0.722051, 6.958735, 4.377652], [2.175231, 2.672126, 5.5997], [2.169873, 7.531589, 16.395748], [0.722051, 1.293837, 15.794825], [2.172662, 3.656345, 15.070196], [0.722051, 6.090854, 14.318051], [2.172426, -0.175153, 13.692959], [0.722051, 2.230082, 13.021327], [2.173904, 4.641395, 12.29795], [0.722051, 7.065791, 11.619642], [2.173844, 0.774767, 10.958023], [0.722051, 3.196978, 10.274612], [2.174697, 5.611631, 9.555521], [0.722051, 8.019362, 8.885486], [2.174968, 1.745825, 8.255444], [0.722051, 4.188686, 7.509835], [2.173308, 6.556632, 6.793565], [0.722051, 0.311677, 6.169457], [3.624168, 5.184355, 16.98076], [5.075849, 0.858382, 18.216675], [3.630063, 3.196994, 18.828478], [5.075849, 5.686366, 19.389694], [3.625616, -0.66832, 20.127403], [5.075849, 1.73848, 20.903339], [3.633333, 4.20369, 21.503562], [5.075849, 6.626205, 22.162666], [3.623969, 1.177342, 0.418048], [5.075849, 3.612878, 1.043319], [3.626873, 6.083817, 1.662576], [5.075849, 8.48841, 2.472448], [3.620679, 2.143031, 3.181094], [5.075849, 4.616304, 3.691242], [3.634252, 6.932942, 4.384643], [5.075849, 2.676147, 5.587853], [5.075849, 7.535003, 16.404185], [3.623309, 1.294631, 15.797193], [5.075849, 3.657294, 15.073393], [3.62357, 6.095301, 14.318147], [5.075849, -0.176205, 13.701861], [3.623885, 2.231787, 13.025376], [5.075849, 4.641107, 12.301066], [3.625558, 7.067708, 11.62107], [5.075849, 0.776617, 10.965907], [3.625935, 3.194853, 10.274274], [5.075849, 5.61052, 9.565346], [3.625296, 8.023191, 8.887765], [5.075849, 1.743119, 8.248821], [3.627861, 4.189375, 7.509707], [5.075849, 6.556765, 6.813943], [3.626698, 0.30722, 6.160336], [6.52753, 5.184355, 16.98076], [7.97611, 0.85299, 18.21273], [6.521635, 3.196994, 18.828478], [7.979865, 5.671402, 19.392471], [6.526082, -0.66832, 20.127403], [7.965371, 1.755678, 20.901901], [6.518365, 4.20369, 21.503562], [7.968311, 6.621713, 22.157388], [6.527729, 1.177342, 0.418048], [7.975423, 3.615147, 1.053032], [6.524825, 6.083817, 1.662576], [7.975822, 8.473675, 2.474275], [6.53102, 2.143031, 3.181094], [7.982993, 4.627586, 3.713562], [6.517446, 6.932942, 4.384643], [7.976467, 2.672126, 5.5997], [7.981825, 7.531589, 16.395748], [6.528389, 1.294631, 15.797193], [7.979036, 3.656345, 15.070196], [6.528128, 6.095301, 14.318147], [7.979272, -0.175153, 13.692959], [6.527813, 2.231787, 13.025376], [7.977794, 4.641395, 12.29795], [6.52614, 7.067708, 11.62107], [7.977855, 0.774767, 10.958023], [6.525764, 3.194853, 10.274274], [7.977001, 5.611631, 9.555521], [6.526402, 8.023191, 8.887765], [7.976731, 1.745825, 8.255444], [6.523837, 4.189375, 7.509707], [7.97839, 6.556632, 6.793565], [6.525, 0.30722, 6.160336]]}}, {"cell": "Σ9(221) tilt boundary with one Hf", "site": "in place of one Ag, 0.1 Å from site 7, with like sites only 2.90 Å apart, 11 neighbours at 2.86–2.96 Å and the next at 4.00", "energy_from_the_grain_eV": 0.174, "k_mesh": [4, 4, 2], "energy_eV": -738102.3041816177, "stress_GPa": [[0.6659, -0.0, -0.0], [-0.0, -0.4131, 0.1091], [-0.0, 0.1091, -0.1194]], "total_site_moment_bohr_magnetons": 0.0, "start_made_by": "relaxation in the learned potential PET-OMat", "start_angstrom": {"symbols": ["Ag", "Ag", "Ag", "Ag", "Ag", "Ag", "Ag", "Ag", "Ag", "Ag", "Ag", "Ag", "Ag", "Ag", "Ag", "Ag", "Ag", "Ag", "Ag", "Ag", "Ag", "Ag", "Ag", "Ag", "Ag", "Ag", "Ag", "Ag", "Ag", "Hf", "Ag", "Ag", "Ag", "Ag", "Ag", "Ag", "Ag", "Ag", "Ag", "Ag", "Ag", "Ag", "Ag", "Ag", "Ag", "Ag", "Ag", "Ag", "Ag", "Ag", "Ag", "Ag", "Ag", "Ag", "Ag", "Ag", "Ag", "Ag", "Ag", "Ag", "Ag", "Ag", "Ag", "Ag", "Ag", "Ag", "Ag", "Ag", "Ag", "Ag", "Ag", "Ag", "Ag", "Ag", "Ag", "Ag", "Ag", "Ag", "Ag", "Ag", "Ag", "Ag", "Ag", "Ag", "Ag", "Ag", "Ag", "Ag", "Ag", "Ag", "Ag", "Ag", "Ag", "Ag", "Ag", "Ag"], "cell": [[8.707596, 0.0, 0.0], [0.0, 8.707596, 0.0], [0.0, -0.87076, 22.539511]], "positions": [[0.722051, 5.167273, 16.985436], [2.1731, 0.858935, 18.216682], [0.722051, 3.196355, 18.868638], [2.171747, 5.679101, 19.400239], [0.722051, -0.651004, 20.141761], [2.172836, 1.754826, 20.919112], [0.722051, 4.219332, 21.527672], [2.171627, 6.644477, 22.165529], [0.722051, 1.199006, 0.419842], [2.174217, 3.627347, 1.059381], [0.722051, 6.083771, 1.673636], [2.170656, 8.493588, 2.450292], [0.722051, 2.164598, 3.166699], [2.172799, 4.639592, 3.746107], [0.722051, 6.973598, 4.372801], [2.181078, 2.626161, 5.568283], [2.172487, 7.527232, 16.387434], [0.722051, 1.283768, 15.794307], [2.173758, 3.654225, 15.057569], [0.722051, 6.085193, 14.316451], [2.173064, -0.180692, 13.687116], [0.722051, 2.223916, 13.02487], [2.173052, 4.636056, 12.295491], [0.722051, 7.060393, 11.622389], [2.1719, 0.768516, 10.960811], [0.722051, 3.199724, 10.251742], [2.176502, 5.603599, 9.553074], [0.722051, 8.00311, 8.893102], [2.179055, 1.735558, 8.258833], [0.722051, 4.161141, 7.476784], [2.179258, 6.542353, 6.783203], [0.722051, 0.291878, 6.197827], [3.622999, 5.169704, 16.98786], [5.075849, 0.85895, 18.212626], [3.624591, 3.195234, 18.865952], [5.075849, 5.677991, 19.399635], [3.624504, -0.653874, 20.136841], [5.075849, 1.753467, 20.914066], [3.622278, 4.222015, 21.520767], [5.075849, 6.64123, 22.16471], [3.623576, 1.192703, 0.409359], [5.075849, 3.629153, 1.037998], [3.616696, 6.082945, 1.664002], [5.075849, 8.481649, 2.431925], [3.63602, 2.158197, 3.149094], [5.075849, 4.643875, 3.697699], [3.628404, 6.98198, 4.359943], [5.075849, 2.669381, 5.572839], [5.075849, 7.524563, 16.389424], [3.622893, 1.284531, 15.791954], [5.075849, 3.653895, 15.063597], [3.623149, 6.084284, 14.319068], [5.075849, -0.176234, 13.700273], [3.625512, 2.225084, 13.020753], [5.075849, 4.639881, 12.295562], [3.629879, 7.066466, 11.629365], [5.075849, 0.769918, 10.957936], [3.626117, 3.188697, 10.28011], [5.075849, 5.593312, 9.558121], [3.632688, 8.001285, 8.897971], [5.075849, 1.741758, 8.25827], [3.61575, 4.174808, 7.49594], [5.075849, 6.543645, 6.78384], [3.639181, 0.299914, 6.194024], [6.528699, 5.169704, 16.98786], [7.978598, 0.858935, 18.216682], [6.527107, 3.195234, 18.865952], [7.979951, 5.679101, 19.400239], [6.527195, -0.653874, 20.136841], [7.978862, 1.754826, 20.919112], [6.52942, 4.222015, 21.520767], [7.980071, 6.644477, 22.165529], [6.528122, 1.192703, 0.409359], [7.977481, 3.627347, 1.059381], [6.535002, 6.082945, 1.664002], [7.981043, 8.493588, 2.450292], [6.515678, 2.158197, 3.149094], [7.978899, 4.639592, 3.746107], [6.523294, 6.98198, 4.359943], [7.970621, 2.626161, 5.568283], [7.979211, 7.527232, 16.387434], [6.528805, 1.284531, 15.791954], [7.977941, 3.654225, 15.057569], [6.528549, 6.084284, 14.319068], [7.978634, -0.180692, 13.687116], [6.526186, 2.225084, 13.020753], [7.978646, 4.636056, 12.295491], [6.521819, 7.066466, 11.629365], [7.979798, 0.768516, 10.960811], [6.525582, 3.188697, 10.28011], [7.975196, 5.603599, 9.553074], [6.51901, 8.001285, 8.897971], [7.972643, 1.735558, 8.258833], [6.535948, 4.174808, 7.49594], [7.97244, 6.542353, 6.783203], [6.512517, 0.299914, 6.194024]]}, "relaxed_by_dft_angstrom": {"symbols": ["Ag", "Ag", "Ag", "Ag", "Ag", "Ag", "Ag", "Ag", "Ag", "Ag", "Ag", "Ag", "Ag", "Ag", "Ag", "Ag", "Ag", "Ag", "Ag", "Ag", "Ag", "Ag", "Ag", "Ag", "Ag", "Ag", "Ag", "Ag", "Ag", "Hf", "Ag", "Ag", "Ag", "Ag", "Ag", "Ag", "Ag", "Ag", "Ag", "Ag", "Ag", "Ag", "Ag", "Ag", "Ag", "Ag", "Ag", "Ag", "Ag", "Ag", "Ag", "Ag", "Ag", "Ag", "Ag", "Ag", "Ag", "Ag", "Ag", "Ag", "Ag", "Ag", "Ag", "Ag", "Ag", "Ag", "Ag", "Ag", "Ag", "Ag", "Ag", "Ag", "Ag", "Ag", "Ag", "Ag", "Ag", "Ag", "Ag", "Ag", "Ag", "Ag", "Ag", "Ag", "Ag", "Ag", "Ag", "Ag", "Ag", "Ag", "Ag", "Ag", "Ag", "Ag", "Ag", "Ag"], "cell": [[8.707596, 0.0, 0.0], [0.0, 8.707596, 0.0], [0.0, -0.87076, 22.539511]], "positions": [[0.722051, 5.168639, 16.984522], [2.172647, 0.858413, 18.220937], [0.722051, 3.197307, 18.852631], [2.170447, 5.687911, 19.396013], [0.722051, -0.655433, 20.137573], [2.175024, 1.759336, 20.9125], [0.722051, 4.219828, 21.517085], [2.170401, 6.642007, 22.170833], [0.722051, 1.197609, 0.409613], [2.174971, 3.628513, 1.057879], [0.722051, 6.079112, 1.676215], [2.170438, 8.496219, 2.455681], [0.722051, 2.157017, 3.153941], [2.174764, 4.631553, 3.750121], [0.722051, 6.963837, 4.374362], [2.183661, 2.604138, 5.553849], [2.172914, 7.528094, 16.403024], [0.722051, 1.283277, 15.798552], [2.173001, 3.646832, 15.071258], [0.722051, 6.088505, 14.32329], [2.174059, -0.179277, 13.694853], [0.722051, 2.227241, 13.023141], [2.173282, 4.63267, 12.30036], [0.722051, 7.054743, 11.626265], [2.169766, 0.772512, 10.964017], [0.722051, 3.20646, 10.245628], [2.178455, 5.60326, 9.553716], [0.722051, 8.01163, 8.901456], [2.178713, 1.735894, 8.254462], [0.722051, 4.175183, 7.444428], [2.186954, 6.558107, 6.791051], [0.722051, 0.283287, 6.191473], [3.623058, 5.172312, 16.988193], [5.075849, 0.85838, 18.218251], [3.625615, 3.197509, 18.852429], [5.075849, 5.686893, 19.394353], [3.623948, -0.660464, 20.131878], [5.075849, 1.755318, 20.907637], [3.624195, 4.224855, 21.513572], [5.075849, 6.641836, 22.167952], [3.622461, 1.191305, 0.402115], [5.075849, 3.627841, 1.039571], [3.618083, 6.080943, 1.666862], [5.075849, 8.484271, 2.43765], [3.637516, 2.154334, 3.140822], [5.075849, 4.647814, 3.708465], [3.622964, 6.979419, 4.3603], [5.075849, 2.664631, 5.567063], [5.075849, 7.526368, 16.402063], [3.623251, 1.288619, 15.801749], [5.075849, 3.648731, 15.075867], [3.620849, 6.085574, 14.323404], [5.075849, -0.173319, 13.710995], [3.627269, 2.228396, 13.022152], [5.075849, 4.643856, 12.302296], [3.628972, 7.069362, 11.632096], [5.075849, 0.771252, 10.961232], [3.625312, 3.188667, 10.276806], [5.075849, 5.590033, 9.560531], [3.631737, 8.005222, 8.901177], [5.075849, 1.742015, 8.255206], [3.617037, 4.173413, 7.487385], [5.075849, 6.537707, 6.784746], [3.640729, 0.297511, 6.189879], [6.52864, 5.172312, 16.988193], [7.979051, 0.858413, 18.220937], [6.526083, 3.197509, 18.852429], [7.981251, 5.687911, 19.396013], [6.52775, -0.660464, 20.131878], [7.976674, 1.759336, 20.9125], [6.527503, 4.224855, 21.513572], [7.981297, 6.642007, 22.170833], [6.529237, 1.191305, 0.402115], [7.976727, 3.628513, 1.057879], [6.533616, 6.080943, 1.666862], [7.98126, 8.496219, 2.455681], [6.514182, 2.154334, 3.140822], [7.976934, 4.631553, 3.750121], [6.528734, 6.979419, 4.3603], [7.968037, 2.604138, 5.553849], [7.978784, 7.528094, 16.403024], [6.528447, 1.288619, 15.801749], [7.978697, 3.646832, 15.071258], [6.530849, 6.085574, 14.323404], [7.977639, -0.179277, 13.694853], [6.524429, 2.228396, 13.022152], [7.978416, 4.63267, 12.30036], [6.522726, 7.069362, 11.632096], [7.981932, 0.772512, 10.964017], [6.526386, 3.188667, 10.276806], [7.973243, 5.60326, 9.553716], [6.519961, 8.005222, 8.901177], [7.972985, 1.735894, 8.254462], [6.534661, 4.173413, 7.487385], [7.964744, 6.558107, 6.791051], [6.510969, 0.297511, 6.189879]]}}, {"cell": "clean Σ5(100) twist boundary", "dft_version": "0.2.0", "k_mesh": [4, 4, 2], "energy_eV": -760389.0121489483, "stress_GPa": [[1.06, -0.0286, 0.0035], [-0.0286, 1.1029, 0.0017], [0.0035, 0.0017, 0.3469]], "total_site_moment_bohr_magnetons": 0.0, "start_made_by": "relaxation in the learned potential PET-OMat", "start_angstrom": {"symbols": ["Ag", "Ag", "Ag", "Ag", "Ag", "Ag", "Ag", "Ag", "Ag", "Ag", "Ag", "Ag", "Ag", "Ag", "Ag", "Ag", "Ag", "Ag", "Ag", "Ag", "Ag", "Ag", "Ag", "Ag", "Ag", "Ag", "Ag", "Ag", "Ag", "Ag", "Ag", "Ag", "Ag", "Ag", "Ag", "Ag", "Ag", "Ag", "Ag", "Ag", "Ag", "Ag", "Ag", "Ag", "Ag", "Ag", "Ag", "Ag", "Ag", "Ag", "Ag", "Ag", "Ag", "Ag", "Ag", "Ag", "Ag", "Ag", "Ag", "Ag", "Ag", "Ag", "Ag", "Ag", "Ag", "Ag", "Ag", "Ag", "Ag", "Ag", "Ag", "Ag", "Ag", "Ag", "Ag", "Ag", "Ag", "Ag", "Ag", "Ag", "Ag", "Ag", "Ag", "Ag", "Ag", "Ag", "Ag", "Ag", "Ag", "Ag", "Ag", "Ag", "Ag", "Ag", "Ag", "Ag", "Ag", "Ag", "Ag", "Ag"], "cell": [[8.707596, -2.902532, 0.0], [2.902532, 8.707596, 0.0], [2.322026, 1.161013, 21.199068]], "positions": [[11.021211, 4.079211, 16.88076], [5.206446, 4.1582, 17.155065], [5.296016, 6.994522, 17.153913], [2.237293, 1.16633, 17.154943], [11.03289, 1.100667, 17.155405], [12.455213, 5.500447, 19.139728], [6.668747, 5.534104, 19.210138], [9.589259, 2.657854, 19.149111], [3.795747, 2.606174, 19.139265], [3.732892, 5.552141, 19.139755], [-0.008127, 0.016319, 0.010571], [8.709951, 0.014754, 0.010355], [8.705249, 2.922838, 0.026208], [5.210651, 4.075877, 21.194002], [2.883923, 5.822948, 0.010787], [1.460686, 1.498269, 2.080482], [10.183007, 1.446574, 2.080454], [10.120153, 4.392542, 2.080945], [4.32664, 4.340861, 2.071099], [7.247153, 1.464612, 2.010072], [2.894688, 2.919504, 4.33945], [2.883009, 5.898048, 4.064805], [11.678606, 5.832385, 4.065267], [8.619883, 0.004194, 4.066297], [8.709453, 2.840515, 4.065145], [4.288993, 7.327638, 14.664679], [9.570921, -0.274099, 14.938984], [9.044216, 3.734495, 14.664339], [11.366513, 2.102775, 14.664801], [4.868726, 3.152712, 14.665831], [9.279566, 1.719918, 12.680479], [2.859581, 2.92118, 12.670633], [11.018485, 4.080808, 12.609606], [4.670999, 5.236505, 12.680016], [12.765568, 6.440314, 12.679989], [11.311748, 2.048092, 10.610105], [4.931215, 3.218429, 10.609889], [4.352328, 7.274881, 10.625742], [9.563571, -0.276166, 10.594468], [8.984685, 3.780286, 10.610321], [4.636334, 5.278797, 8.539731], [1.150331, 0.558401, 8.540221], [9.2449, 1.762211, 8.540194], [2.897414, 2.917907, 8.610604], [11.056318, 4.077535, 8.549577], [9.626907, -0.328923, 6.555531], [9.047174, 3.846004, 6.554378], [2.549387, 4.89594, 6.555409], [4.871683, 3.26422, 6.555871], [4.344979, 7.272814, 6.281226], [5.216147, 1.176679, 16.88076], [11.01151, 7.060732, 17.155065], [8.198548, 1.189458, 17.153913], [8.042357, 4.068862, 17.154943], [8.130358, 6.905731, 17.155405], [6.650149, 2.597915, 19.139728], [9.571279, -0.27096, 19.210138], [6.686728, 8.462918, 19.149111], [9.600811, 5.508705, 19.139265], [6.635424, -0.252923, 19.139755], [5.796937, 2.918851, 0.010571], [5.807419, 5.819818, 0.010355], [2.900185, 0.020306, 0.026208], [11.015715, 6.978409, 21.194002], [5.786455, 0.017884, 0.010787], [7.26575, 4.400801, 2.080482], [7.280476, 7.251638, 2.080454], [4.315089, 1.49001, 2.080945], [7.229172, -1.464203, 2.071099], [4.344621, 7.269675, 2.010072], [8.699752, 5.822036, 4.33945], [5.785541, 0.092984, 4.064805], [5.873543, 2.929853, 4.065267], [5.717351, 5.809258, 4.066297], [2.904389, -0.062016, 4.065145], [7.191525, 1.522574, 14.664679], [6.668389, 5.530965, 14.938984], [3.239152, 0.831964, 14.664339], [8.463981, 7.907839, 14.664801], [10.673789, 6.055243, 14.665831], [6.377034, 7.524982, 12.680479], [8.664645, 5.823712, 12.670633], [5.213421, 1.178276, 12.609606], [7.573531, -0.568559, 12.680016], [6.960504, 3.537782, 12.679989], [5.506684, -0.85444, 10.610105], [10.736278, 6.120961, 10.609889], [7.25486, 1.469817, 10.625742], [6.661039, 5.528898, 10.594468], [3.179621, 0.877754, 10.610321], [7.538866, -0.526266, 8.539731], [6.955395, 3.460933, 8.540221], [6.342368, 7.567275, 8.540194], [8.702478, 5.820439, 8.610604], [5.251254, 1.175003, 8.549577], [6.724375, 5.476141, 6.555531], [3.24211, 0.943472, 6.554378], [5.451919, -0.909124, 6.555409], [10.676747, 6.166752, 6.555871], [7.247511, 1.46775, 6.281226]]}, "relaxed_by_dft_angstrom": {"symbols": ["Ag", "Ag", "Ag", "Ag", "Ag", "Ag", "Ag", "Ag", "Ag", "Ag", "Ag", "Ag", "Ag", "Ag", "Ag", "Ag", "Ag", "Ag", "Ag", "Ag", "Ag", "Ag", "Ag", "Ag", "Ag", "Ag", "Ag", "Ag", "Ag", "Ag", "Ag", "Ag", "Ag", "Ag", "Ag", "Ag", "Ag", "Ag", "Ag", "Ag", "Ag", "Ag", "Ag", "Ag", "Ag", "Ag", "Ag", "Ag", "Ag", "Ag", "Ag", "Ag", "Ag", "Ag", "Ag", "Ag", "Ag", "Ag", "Ag", "Ag", "Ag", "Ag", "Ag", "Ag", "Ag", "Ag", "Ag", "Ag", "Ag", "Ag", "Ag", "Ag", "Ag", "Ag", "Ag", "Ag", "Ag", "Ag", "Ag", "Ag", "Ag", "Ag", "Ag", "Ag", "Ag", "Ag", "Ag", "Ag", "Ag", "Ag", "Ag", "Ag", "Ag", "Ag", "Ag", "Ag", "Ag", "Ag", "Ag", "Ag"], "cell": [[8.707596, -2.902532, 0.0], [2.902532, 8.707596, 0.0], [2.322026, 1.161013, 21.199068]], "positions": [[11.021211, 4.079211, 16.88076], [5.206446, 4.1582, 17.155065], [5.296016, 6.994522, 17.153913], [2.237293, 1.16633, 17.154943], [11.03289, 1.100667, 17.155405], [12.455213, 5.500447, 19.139728], [6.668747, 5.534104, 19.210138], [9.58926, 2.657854, 19.149111], [3.795747, 2.606173, 19.139265], [3.732892, 5.552141, 19.139755], [-0.008127, 0.016319, 0.010571], [8.709951, 0.014754, 0.010355], [8.705249, 2.922838, 0.026208], [5.210651, 4.075877, 21.194002], [2.883923, 5.822948, 0.010787], [1.460686, 1.498269, 2.080482], [10.183007, 1.446574, 2.080455], [10.120153, 4.392542, 2.080945], [4.32664, 4.340861, 2.071099], [7.247153, 1.464611, 2.010072], [2.894688, 2.919504, 4.33945], [2.883009, 5.898048, 4.064805], [11.678607, 5.832385, 4.065267], [8.619883, 0.004194, 4.066297], [8.709453, 2.840515, 4.065145], [4.288993, 7.327638, 14.664679], [9.570921, -0.274099, 14.938984], [9.044217, 3.734495, 14.664339], [11.366513, 2.102775, 14.664801], [4.868726, 3.152711, 14.665831], [9.279566, 1.719918, 12.680479], [2.859581, 2.92118, 12.670633], [11.018485, 4.080808, 12.609606], [4.670999, 5.236505, 12.680016], [12.765568, 6.440314, 12.679989], [11.311748, 2.048092, 10.610105], [4.931215, 3.218429, 10.609889], [4.352328, 7.274881, 10.625742], [9.563571, -0.276166, 10.594468], [8.984685, 3.780286, 10.610321], [4.636334, 5.278797, 8.539731], [1.150331, 0.558401, 8.540221], [9.2449, 1.762211, 8.540194], [2.897414, 2.917907, 8.610604], [11.056318, 4.077535, 8.549577], [9.626907, -0.328923, 6.555531], [9.047174, 3.846004, 6.554379], [2.549387, 4.89594, 6.555409], [4.871683, 3.26422, 6.555871], [4.344979, 7.272814, 6.281226], [5.216147, 1.176679, 16.88076], [11.01151, 7.060732, 17.155065], [8.198548, 1.189458, 17.153913], [8.042357, 4.068862, 17.154943], [8.130358, 6.905731, 17.155405], [6.650149, 2.597915, 19.139728], [9.571279, -0.27096, 19.210138], [6.686728, 8.462918, 19.149111], [9.600811, 5.508705, 19.139265], [6.635424, -0.252923, 19.139755], [5.796937, 2.918851, 0.010571], [5.807419, 5.819818, 0.010355], [2.900185, 0.020306, 0.026208], [11.015715, 6.978409, 21.194002], [5.786455, 0.017884, 0.010787], [7.26575, 4.400801, 2.080482], [7.280475, 7.251638, 2.080455], [4.315089, 1.49001, 2.080945], [7.229172, -1.464203, 2.071099], [4.344621, 7.269675, 2.010072], [8.699752, 5.822036, 4.33945], [5.785541, 0.092984, 4.064805], [5.873543, 2.929853, 4.065267], [5.717351, 5.809258, 4.066297], [2.904389, -0.062017, 4.065145], [7.191525, 1.522574, 14.664679], [6.668389, 5.530965, 14.938984], [3.239153, 0.831963, 14.664339], [8.463981, 7.907839, 14.664801], [10.67379, 6.055243, 14.665831], [6.377034, 7.524982, 12.680479], [8.664645, 5.823712, 12.670633], [5.213421, 1.178276, 12.609606], [7.573531, -0.568559, 12.680016], [6.960504, 3.537782, 12.679989], [5.506684, -0.85444, 10.610105], [10.736279, 6.120961, 10.609889], [7.25486, 1.469817, 10.625742], [6.661039, 5.528898, 10.594468], [3.179621, 0.877754, 10.610321], [7.538866, -0.526267, 8.539731], [6.955395, 3.460933, 8.540221], [6.342368, 7.567275, 8.540194], [8.702478, 5.820439, 8.610604], [5.251254, 1.175003, 8.549577], [6.724375, 5.476141, 6.555531], [3.24211, 0.943472, 6.554379], [5.451919, -0.909124, 6.555409], [10.676747, 6.166752, 6.555871], [7.247511, 1.46775, 6.281226]]}}, {"cell": "Σ5(100) twist boundary with one Hf", "site": "in place of one Ag, 0.1 Å from site 3, with like sites only 2.85 Å apart, 12 neighbours at 2.87–3.02 Å and the next at 4.02", "energy_from_the_grain_eV": -0.124, "k_mesh": [4, 4, 2], "energy_eV": -768517.6459949687, "stress_GPa": [[0.9738, -0.0281, 0.041], [-0.0281, 0.9561, -0.0206], [0.041, -0.0206, 0.1375]], "total_site_moment_bohr_magnetons": 0.0, "start_made_by": "relaxation in the learned potential PET-OMat", "start_angstrom": {"symbols": ["Ag", "Ag", "Ag", "Ag", "Ag", "Ag", "Ag", "Ag", "Ag", "Ag", "Ag", "Ag", "Ag", "Ag", "Ag", "Ag", "Ag", "Ag", "Ag", "Ag", "Ag", "Ag", "Ag", "Ag", "Ag", "Ag", "Ag", "Ag", "Ag", "Ag", "Ag", "Ag", "Ag", "Ag", "Ag", "Ag", "Ag", "Ag", "Ag", "Ag", "Ag", "Ag", "Ag", "Ag", "Ag", "Ag", "Ag", "Ag", "Ag", "Ag", "Ag", "Ag", "Ag", "Ag", "Ag", "Ag", "Ag", "Ag", "Ag", "Ag", "Ag", "Ag", "Ag", "Ag", "Ag", "Ag", "Ag", "Ag", "Ag", "Ag", "Ag", "Ag", "Ag", "Ag", "Ag", "Ag", "Ag", "Ag", "Ag", "Ag", "Ag", "Hf", "Ag", "Ag", "Ag", "Ag", "Ag", "Ag", "Ag", "Ag", "Ag", "Ag", "Ag", "Ag", "Ag", "Ag", "Ag", "Ag", "Ag", "Ag"], "cell": [[8.707596, -2.902532, 0.0], [2.902532, 8.707596, 0.0], [2.322026, 1.161013, 21.199068]], "positions": [[11.018152, 4.094802, 16.89333], [5.169618, 4.194224, 17.151675], [5.272944, 7.027649, 17.168149], [2.207166, 1.194888, 17.151161], [10.998606, 1.13314, 17.167647], [12.426454, 5.535056, 19.142799], [6.644065, 5.561259, 19.215468], [9.565578, 2.695505, 19.155862], [3.768785, 2.636284, 19.145298], [3.71, 5.581571, 19.147652], [-0.032502, 0.045456, 0.01657], [8.685286, 0.045726, 0.01488], [8.68479, 2.953002, 0.034275], [5.187559, 4.107482, 21.200877], [2.860719, 5.853256, 0.014234], [1.435701, 1.529369, 2.081912], [10.164924, 1.475345, 2.088557], [10.10231, 4.421597, 2.087872], [4.305031, 4.37109, 2.079962], [7.223587, 1.487624, 2.014233], [2.886703, 2.936289, 4.343618], [2.859745, 5.927384, 4.08012], [11.660099, 5.86282, 4.067489], [8.600598, 0.034976, 4.074043], [8.684648, 2.868815, 4.061003], [4.323448, 7.288562, 14.657485], [9.586489, -0.269283, 14.941629], [9.06051, 3.707856, 14.683722], [11.403655, 2.077153, 14.671283], [4.89703, 3.125455, 14.674049], [9.317831, 1.706388, 12.684343], [2.884868, 2.895527, 12.682662], [11.051086, 4.057691, 12.617162], [4.704026, 5.197623, 12.67859], [12.788855, 6.428997, 12.687329], [11.338175, 2.021127, 10.613804], [4.951024, 3.18947, 10.611339], [4.376356, 7.253466, 10.623484], [9.588541, -0.297653, 10.599702], [9.007032, 3.747237, 10.609005], [4.649573, 5.259042, 8.534935], [1.183174, 0.536436, 8.533862], [9.26375, 1.72648, 8.530304], [2.91397, 2.894377, 8.613504], [11.079201, 4.050235, 8.55342], [9.645595, -0.36695, 6.542407], [9.069241, 3.825985, 6.560195], [2.562404, 4.873651, 6.556432], [4.885723, 3.250453, 6.564214], [4.357715, 7.265667, 6.282767], [5.204183, 1.206334, 16.89868], [10.974691, 7.104533, 17.162988], [8.17976, 1.230164, 17.165061], [8.021995, 4.107885, 17.157048], [8.095267, 6.945585, 17.176526], [6.626512, 2.639088, 19.142952], [9.548626, -0.242549, 19.216546], [6.660277, 8.497653, 19.157453], [9.577645, 5.541664, 19.147586], [6.610489, -0.21587, 19.151586], [5.775793, 2.951091, 0.020217], [5.784018, 5.849635, 0.016639], [2.877752, 0.053817, 0.031605], [10.993879, 7.009708, 21.203146], [5.763828, 0.049201, 0.01285], [7.246324, 4.430932, 2.084655], [7.260519, 7.28108, 2.086273], [4.294749, 1.518449, 2.084973], [7.205846, -1.432856, 2.081337], [4.321936, 7.294016, 2.013349], [8.691544, 5.837736, 4.345242], [5.753097, 0.120597, 4.081371], [5.858217, 2.955346, 4.065366], [5.703043, 5.835143, 4.074003], [2.872601, -0.034161, 4.057038], [7.208066, 1.494917, 14.661002], [6.715341, 5.530228, 14.920998], [3.258638, 0.800006, 14.68543], [8.507116, 7.87772, 14.678164], [10.730716, 6.028318, 14.688001], [6.397146, 7.506847, 12.681523], [8.702068, 5.789014, 12.681931], [5.219564, 1.143348, 12.616075], [7.598493, -0.590935, 12.684087], [6.982474, 3.497334, 12.682153], [5.530912, -0.875163, 10.611214], [10.760714, 6.092416, 10.611889], [7.276888, 1.442377, 10.626499], [6.679982, 5.506018, 10.598776], [3.198748, 0.857781, 10.610789], [7.56486, -0.547787, 8.541845], [6.975592, 3.438735, 8.54183], [6.362232, 7.546359, 8.537188], [8.718341, 5.795526, 8.615652], [5.273964, 1.16136, 8.546762], [6.741539, 5.453319, 6.552793], [3.280019, 0.923336, 6.548878], [5.481852, -0.930854, 6.56534], [10.692056, 6.136597, 6.574087], [7.258332, 1.461373, 6.283789]]}, "relaxed_by_dft_angstrom": {"symbols": ["Ag", "Ag", "Ag", "Ag", "Ag", "Ag", "Ag", "Ag", "Ag", "Ag", "Ag", "Ag", "Ag", "Ag", "Ag", "Ag", "Ag", "Ag", "Ag", "Ag", "Ag", "Ag", "Ag", "Ag", "Ag", "Ag", "Ag", "Ag", "Ag", "Ag", "Ag", "Ag", "Ag", "Ag", "Ag", "Ag", "Ag", "Ag", "Ag", "Ag", "Ag", "Ag", "Ag", "Ag", "Ag", "Ag", "Ag", "Ag", "Ag", "Ag", "Ag", "Ag", "Ag", "Ag", "Ag", "Ag", "Ag", "Ag", "Ag", "Ag", "Ag", "Ag", "Ag", "Ag", "Ag", "Ag", "Ag", "Ag", "Ag", "Ag", "Ag", "Ag", "Ag", "Ag", "Ag", "Ag", "Ag", "Ag", "Ag", "Ag", "Ag", "Hf", "Ag", "Ag", "Ag", "Ag", "Ag", "Ag", "Ag", "Ag", "Ag", "Ag", "Ag", "Ag", "Ag", "Ag", "Ag", "Ag", "Ag", "Ag"], "cell": [[8.707596, -2.902532, 0.0], [2.902532, 8.707596, 0.0], [2.322026, 1.161013, 21.199068]], "positions": [[11.016776, 4.097195, 16.88806], [5.168485, 4.196659, 17.151199], [5.264566, 7.031415, 17.17552], [2.209101, 1.195779, 17.16081], [10.996476, 1.138672, 17.173309], [12.424151, 5.539203, 19.148441], [6.63993, 5.560766, 19.222288], [9.565319, 2.694658, 19.164341], [3.766113, 2.636533, 19.148142], [3.708931, 5.582114, 19.151076], [-0.031771, 0.043961, 0.019532], [8.684981, 0.043727, 0.015403], [8.68734, 2.953447, 0.035255], [5.182937, 4.106498, 21.20293], [2.858369, 5.853687, 0.014931], [1.436444, 1.526092, 2.07976], [10.162216, 1.474158, 2.089403], [10.104464, 4.418685, 2.092438], [4.305259, 4.370948, 2.073982], [7.22541, 1.490468, 2.00845], [2.887471, 2.932623, 4.34663], [2.866121, 5.9204, 4.074356], [11.659851, 5.859533, 4.064339], [8.605643, 0.032627, 4.071723], [8.685592, 2.867718, 4.063715], [4.328749, 7.290143, 14.663662], [9.590625, -0.263558, 14.956825], [9.061124, 3.705395, 14.693557], [11.411206, 2.075278, 14.679236], [4.898339, 3.123465, 14.681165], [9.321561, 1.709606, 12.688032], [2.888657, 2.897338, 12.67855], [11.056562, 4.049219, 12.617407], [4.715055, 5.198896, 12.681056], [12.78487, 6.432475, 12.6884], [11.339221, 2.02172, 10.608462], [4.952578, 3.189494, 10.603908], [4.375899, 7.254864, 10.620414], [9.585964, -0.2976, 10.593494], [9.008197, 3.744429, 10.606683], [4.647771, 5.258705, 8.526655], [1.183013, 0.536472, 8.524828], [9.262941, 1.725374, 8.520477], [2.914211, 2.896607, 8.604429], [11.078351, 4.052259, 8.550293], [9.643323, -0.368608, 6.533443], [9.071852, 3.825941, 6.551445], [2.559647, 4.876228, 6.544714], [4.888671, 3.253379, 6.555018], [4.355632, 7.265273, 6.272329], [5.205163, 1.208483, 16.904667], [10.969211, 7.099707, 17.159384], [8.178072, 1.230804, 17.173342], [8.0266, 4.109202, 17.163606], [8.090549, 6.948135, 17.18399], [6.62487, 2.641198, 19.146938], [9.543915, -0.245684, 19.225605], [6.662153, 8.495234, 19.167326], [9.577624, 5.542212, 19.151895], [6.614714, -0.218217, 19.156573], [5.773709, 2.950821, 0.020968], [5.786882, 5.845446, 0.017154], [2.879825, 0.053798, 0.030339], [10.993416, 7.008777, 21.214561], [5.761456, 0.051602, 0.015957], [7.247841, 4.426773, 2.087769], [7.257609, 7.280503, 2.087224], [4.293576, 1.518224, 2.086092], [7.207006, -1.43248, 2.07907], [4.325773, 7.292827, 2.005453], [8.695036, 5.836795, 4.349225], [5.758183, 0.115478, 4.075328], [5.852973, 2.951883, 4.062168], [5.707036, 5.832319, 4.071654], [2.872461, -0.033059, 4.057442], [7.213016, 1.494251, 14.670706], [6.703353, 5.528768, 14.938421], [3.252655, 0.808582, 14.694052], [8.504541, 7.882667, 14.690453], [10.741519, 6.03451, 14.68466], [6.392881, 7.519284, 12.685116], [8.695443, 5.788323, 12.685264], [5.217943, 1.138533, 12.614722], [7.602017, -0.580731, 12.688986], [6.97692, 3.484881, 12.682558], [5.52873, -0.874756, 10.60837], [10.760141, 6.096697, 10.613237], [7.277735, 1.441832, 10.621986], [6.677756, 5.504281, 10.596761], [3.197445, 0.856788, 10.603043], [7.561595, -0.549395, 8.534673], [6.977907, 3.440149, 8.53503], [6.362249, 7.542379, 8.530237], [8.718708, 5.796368, 8.614053], [5.273022, 1.162083, 8.540511], [6.739962, 5.453563, 6.54574], [3.28353, 0.922466, 6.540673], [5.479715, -0.929347, 6.555147], [10.69379, 6.137093, 6.564491], [7.255662, 1.461603, 6.274363]]}}, {"cell": "Σ5(100) twist boundary with one Hf", "site": "in place of one Ag, 0.0 Å from site 2, 12 neighbours at 2.99–3.02 Å and the next at 4.03", "energy_from_the_grain_eV": -0.112, "k_mesh": [4, 4, 2], "energy_eV": -768517.635057651, "stress_GPa": [[0.9794, -0.017, 0.0037], [-0.017, 1.006, 0.0156], [0.0037, 0.0156, 0.1648]], "total_site_moment_bohr_magnetons": 0.0, "start_made_by": "relaxation in the learned potential PET-OMat", "start_angstrom": {"symbols": ["Ag", "Ag", "Ag", "Ag", "Ag", "Ag", "Ag", "Ag", "Ag", "Ag", "Ag", "Ag", "Ag", "Ag", "Ag", "Ag", "Ag", "Ag", "Ag", "Ag", "Ag", "Ag", "Ag", "Ag", "Ag", "Ag", "Ag", "Ag", "Ag", "Ag", "Ag", "Ag", "Ag", "Ag", "Ag", "Ag", "Ag", "Ag", "Ag", "Ag", "Ag", "Ag", "Ag", "Ag", "Ag", "Ag", "Ag", "Ag", "Ag", "Ag", "Hf", "Ag", "Ag", "Ag", "Ag", "Ag", "Ag", "Ag", "Ag", "Ag", "Ag", "Ag", "Ag", "Ag", "Ag", "Ag", "Ag", "Ag", "Ag", "Ag", "Ag", "Ag", "Ag", "Ag", "Ag", "Ag", "Ag", "Ag", "Ag", "Ag", "Ag", "Ag", "Ag", "Ag", "Ag", "Ag", "Ag", "Ag", "Ag", "Ag", "Ag", "Ag", "Ag", "Ag", "Ag", "Ag", "Ag", "Ag", "Ag", "Ag"], "cell": [[8.707596, -2.902532, 0.0], [2.902532, 8.707596, 0.0], [2.322026, 1.161013, 21.199068]], "positions": [[11.02303, 4.085551, 16.887837], [5.218181, 4.169481, 17.15807], [5.301116, 7.030011, 17.148696], [2.240253, 1.189072, 17.163714], [11.057094, 1.11155, 17.156068], [12.453215, 5.512963, 19.143469], [6.67008, 5.544539, 19.215872], [9.597654, 2.665876, 19.153968], [3.801364, 2.616149, 19.147056], [3.738489, 5.570039, 19.141897], [-0.010012, 0.025907, 0.017518], [8.708055, 0.029224, 0.020275], [8.708041, 2.932933, 0.031655], [5.212779, 4.090465, 21.201683], [2.882501, 5.829428, 0.0204], [1.461883, 1.508331, 2.080488], [10.182057, 1.453466, 2.089406], [10.125501, 4.398371, 2.089718], [4.327567, 4.351019, 2.077942], [7.244548, 1.479235, 2.018483], [2.896603, 2.923812, 4.343891], [2.883567, 5.905099, 4.07509], [11.681236, 5.843575, 4.070469], [8.618924, 0.012792, 4.07073], [8.707529, 2.849432, 4.067724], [4.281776, 7.331371, 14.662391], [9.570211, -0.274095, 14.941756], [9.048032, 3.71919, 14.666546], [11.374751, 2.103484, 14.662997], [4.876311, 3.154736, 14.677004], [9.289207, 1.713925, 12.674036], [2.860754, 2.920708, 12.674038], [11.016214, 4.078622, 12.610682], [4.674059, 5.242904, 12.674408], [12.754204, 6.441046, 12.676923], [11.319404, 2.046519, 10.609009], [4.932101, 3.213269, 10.61906], [4.350671, 7.279866, 10.625332], [9.562168, -0.279774, 10.597506], [8.985627, 3.770366, 10.608735], [4.640038, 5.276623, 8.541874], [1.149559, 0.557481, 8.543367], [9.245097, 1.754797, 8.542433], [2.897302, 2.913021, 8.617153], [11.056689, 4.073892, 8.553896], [9.626941, -0.33392, 6.556796], [9.048765, 3.840868, 6.559166], [2.552254, 4.891793, 6.561844], [4.870437, 3.255528, 6.567312], [4.345259, 7.27385, 6.284727], [5.220776, 1.184681, 16.902283], [10.993929, 7.069083, 17.152188], [8.2032, 1.191489, 17.157974], [8.046566, 4.0588, 17.156006], [8.125486, 6.913989, 17.164037], [6.650642, 2.605982, 19.14347], [9.572932, -0.260686, 19.21671], [6.692024, 8.475595, 19.153809], [9.603631, 5.51227, 19.144059], [6.637847, -0.241926, 19.14508], [5.802433, 2.934358, 0.019478], [5.809716, 5.826403, 0.01745], [2.902617, 0.030767, 0.036538], [11.022395, 6.984585, 21.20485], [5.792927, 0.029605, 0.018062], [7.270212, 4.414497, 2.088785], [7.281602, 7.26361, 2.08062], [4.318015, 1.501014, 2.082624], [7.229932, -1.45416, 2.077512], [4.343961, 7.279382, 2.01209], [8.701569, 5.831056, 4.342521], [5.784121, 0.1034, 4.07239], [5.873166, 2.944631, 4.07434], [5.717631, 5.823744, 4.068157], [2.904539, -0.050704, 4.06596], [7.194445, 1.50912, 14.673872], [6.669672, 5.530929, 14.94167], [3.232374, 0.83587, 14.678012], [8.452083, 7.901891, 14.676194], [10.66143, 6.048884, 14.668186], [6.372506, 7.525028, 12.683978], [8.660191, 5.81099, 12.667325], [5.211433, 1.17508, 12.620625], [7.569749, -0.574633, 12.683667], [6.96338, 3.532814, 12.683954], [5.504602, -0.85661, 10.619921], [10.727521, 6.117151, 10.608908], [7.253209, 1.46533, 10.635026], [6.660903, 5.525677, 10.597691], [3.179969, 0.875516, 10.620206], [7.5374, -0.529362, 8.543809], [6.955469, 3.456544, 8.545719], [6.342862, 7.56384, 8.544528], [8.697901, 5.816706, 8.612325], [5.250968, 1.169701, 8.559285], [6.72464, 5.46841, 6.554051], [3.241237, 0.939084, 6.561263], [5.451108, -0.911642, 6.56039], [10.674337, 6.161722, 6.562107], [7.247718, 1.468118, 6.286686]]}, "relaxed_by_dft_angstrom": {"symbols": ["Ag", "Ag", "Ag", "Ag", "Ag", "Ag", "Ag", "Ag", "Ag", "Ag", "Ag", "Ag", "Ag", "Ag", "Ag", "Ag", "Ag", "Ag", "Ag", "Ag", "Ag", "Ag", "Ag", "Ag", "Ag", "Ag", "Ag", "Ag", "Ag", "Ag", "Ag", "Ag", "Ag", "Ag", "Ag", "Ag", "Ag", "Ag", "Ag", "Ag", "Ag", "Ag", "Ag", "Ag", "Ag", "Ag", "Ag", "Ag", "Ag", "Ag", "Hf", "Ag", "Ag", "Ag", "Ag", "Ag", "Ag", "Ag", "Ag", "Ag", "Ag", "Ag", "Ag", "Ag", "Ag", "Ag", "Ag", "Ag", "Ag", "Ag", "Ag", "Ag", "Ag", "Ag", "Ag", "Ag", "Ag", "Ag", "Ag", "Ag", "Ag", "Ag", "Ag", "Ag", "Ag", "Ag", "Ag", "Ag", "Ag", "Ag", "Ag", "Ag", "Ag", "Ag", "Ag", "Ag", "Ag", "Ag", "Ag", "Ag"], "cell": [[8.707596, -2.902532, 0.0], [2.902532, 8.707596, 0.0], [2.322026, 1.161013, 21.199068]], "positions": [[11.02303, 4.085551, 16.887837], [5.218181, 4.169481, 17.15807], [5.301116, 7.030011, 17.148696], [2.240253, 1.189072, 17.163714], [11.057094, 1.11155, 17.156068], [12.453215, 5.512963, 19.143469], [6.67008, 5.544539, 19.215872], [9.597654, 2.665876, 19.153968], [3.801364, 2.616149, 19.147056], [3.738489, 5.570039, 19.141897], [-0.010012, 0.025907, 0.017518], [8.708055, 0.029224, 0.020275], [8.708041, 2.932933, 0.031655], [5.212779, 4.090465, 21.201683], [2.882501, 5.829428, 0.0204], [1.461883, 1.508331, 2.080488], [10.182057, 1.453466, 2.089406], [10.125501, 4.398371, 2.089718], [4.327567, 4.351019, 2.077942], [7.244548, 1.479235, 2.018483], [2.896603, 2.923812, 4.343891], [2.883567, 5.905099, 4.07509], [11.681236, 5.843575, 4.070469], [8.618924, 0.012792, 4.07073], [8.707529, 2.849432, 4.067724], [4.281776, 7.331371, 14.662391], [9.570211, -0.274095, 14.941756], [9.048032, 3.71919, 14.666546], [11.374751, 2.103484, 14.662997], [4.876311, 3.154736, 14.677004], [9.289207, 1.713925, 12.674036], [2.860754, 2.920708, 12.674038], [11.016214, 4.078622, 12.610682], [4.674059, 5.242904, 12.674408], [12.754204, 6.441046, 12.676923], [11.319404, 2.046519, 10.609009], [4.932101, 3.213269, 10.61906], [4.350671, 7.279866, 10.625332], [9.562168, -0.279774, 10.597506], [8.985627, 3.770366, 10.608735], [4.640038, 5.276623, 8.541874], [1.149559, 0.557481, 8.543367], [9.245097, 1.754797, 8.542433], [2.897302, 2.913021, 8.617153], [11.056689, 4.073892, 8.553896], [9.626941, -0.33392, 6.556796], [9.048765, 3.840868, 6.559166], [2.552254, 4.891793, 6.561844], [4.870437, 3.255528, 6.567312], [4.345259, 7.27385, 6.284727], [5.220776, 1.184681, 16.902283], [10.993929, 7.069083, 17.152188], [8.2032, 1.191489, 17.157974], [8.046566, 4.0588, 17.156006], [8.125486, 6.913989, 17.164037], [6.650642, 2.605982, 19.14347], [9.572932, -0.260686, 19.21671], [6.692024, 8.475595, 19.153809], [9.603631, 5.51227, 19.144059], [6.637847, -0.241926, 19.14508], [5.802433, 2.934358, 0.019478], [5.809716, 5.826403, 0.01745], [2.902617, 0.030767, 0.036538], [11.022395, 6.984585, 21.20485], [5.792927, 0.029605, 0.018062], [7.270212, 4.414497, 2.088785], [7.281602, 7.26361, 2.08062], [4.318015, 1.501014, 2.082624], [7.229932, -1.45416, 2.077512], [4.343961, 7.279382, 2.01209], [8.701569, 5.831056, 4.342521], [5.784121, 0.1034, 4.07239], [5.873166, 2.944631, 4.07434], [5.717631, 5.823744, 4.068157], [2.904539, -0.050704, 4.06596], [7.194445, 1.50912, 14.673872], [6.669672, 5.530929, 14.94167], [3.232374, 0.83587, 14.678012], [8.452083, 7.901891, 14.676194], [10.66143, 6.048884, 14.668186], [6.372506, 7.525028, 12.683978], [8.660191, 5.81099, 12.667325], [5.211433, 1.17508, 12.620625], [7.569749, -0.574633, 12.683667], [6.96338, 3.532814, 12.683954], [5.504602, -0.85661, 10.619921], [10.727521, 6.117151, 10.608908], [7.253209, 1.46533, 10.635026], [6.660903, 5.525677, 10.597691], [3.179969, 0.875516, 10.620206], [7.5374, -0.529362, 8.543809], [6.955469, 3.456544, 8.545719], [6.342862, 7.56384, 8.544528], [8.697901, 5.816706, 8.612325], [5.250968, 1.169701, 8.559285], [6.72464, 5.46841, 6.554051], [3.241237, 0.939084, 6.561263], [5.451108, -0.911642, 6.56039], [10.674337, 6.161722, 6.562107], [7.247718, 1.468118, 6.286686]]}}, {"cell": "Σ5(100) twist boundary with one Hf", "site": "in place of one Ag, 0.0 Å from site 4, 12 neighbours at 2.89–2.95 Å and the next at 4.08", "energy_from_the_grain_eV": -0.04, "k_mesh": [4, 4, 2], "energy_eV": -768517.5592503869, "stress_GPa": [[0.9218, -0.0277, -0.0205], [-0.0277, 0.9982, 0.0377], [-0.0205, 0.0377, 0.0336]], "total_site_moment_bohr_magnetons": 0.0, "start_made_by": "relaxation in the learned potential PET-OMat", "start_angstrom": {"symbols": ["Ag", "Ag", "Ag", "Ag", "Ag", "Ag", "Ag", "Ag", "Ag", "Ag", "Ag", "Ag", "Ag", "Ag", "Ag", "Ag", "Ag", "Ag", "Ag", "Ag", "Ag", "Ag", "Ag", "Ag", "Ag", "Ag", "Ag", "Ag", "Ag", "Ag", "Ag", "Ag", "Ag", "Ag", "Ag", "Ag", "Ag", "Ag", "Ag", "Ag", "Ag", "Ag", "Ag", "Ag", "Ag", "Ag", "Ag", "Ag", "Ag", "Ag", "Ag", "Ag", "Ag", "Ag", "Ag", "Ag", "Ag", "Ag", "Ag", "Ag", "Ag", "Ag", "Ag", "Ag", "Ag", "Ag", "Ag", "Ag", "Ag", "Ag", "Ag", "Ag", "Ag", "Ag", "Ag", "Ag", "Ag", "Ag", "Ag", "Ag", "Ag", "Ag", "Ag", "Ag", "Ag", "Ag", "Ag", "Ag", "Ag", "Ag", "Ag", "Ag", "Ag", "Hf", "Ag", "Ag", "Ag", "Ag", "Ag", "Ag"], "cell": [[8.707596, -2.902532, 0.0], [2.902532, 8.707596, 0.0], [2.322026, 1.161013, 21.199068]], "positions": [[11.026759, 4.086618, 16.884531], [5.220163, 4.170352, 17.164098], [5.307481, 7.009218, 17.15359], [2.246518, 1.179119, 17.167118], [11.046427, 1.109193, 17.164149], [12.465133, 5.510105, 19.144699], [6.677461, 5.547095, 19.21304], [9.599254, 2.667933, 19.150617], [3.806937, 2.616915, 19.145016], [3.742939, 5.564867, 19.14194], [-0.000636, 0.026936, 0.010537], [8.718919, 0.025404, 0.012633], [8.713896, 2.934151, 0.027269], [5.219548, 4.086324, 21.192444], [2.892166, 5.832901, 0.012833], [1.469689, 1.512084, 2.078807], [10.194446, 1.455011, 2.079343], [10.12554, 4.400615, 2.082754], [4.332063, 4.347603, 2.070607], [7.252775, 1.4751, 2.002278], [2.897774, 2.924589, 4.354788], [2.884712, 5.89986, 4.069338], [11.691004, 5.836223, 4.048992], [8.632643, 0.012565, 4.066643], [8.705997, 2.842578, 4.04502], [4.278596, 7.319935, 14.672298], [9.570964, -0.28212, 14.950872], [9.033666, 3.736084, 14.667086], [11.339467, 2.101359, 14.671867], [4.849333, 3.159446, 14.683565], [9.27044, 1.70709, 12.697542], [2.852055, 2.918118, 12.674761], [11.013658, 4.07759, 12.61854], [4.64983, 5.232883, 12.699689], [12.769663, 6.439221, 12.700985], [11.309067, 2.044877, 10.619285], [4.923071, 3.210696, 10.618851], [4.346209, 7.271737, 10.634868], [9.556683, -0.275815, 10.60455], [8.974335, 3.771751, 10.627882], [4.642664, 5.256234, 8.548565], [1.134252, 0.571592, 8.550896], [9.257976, 1.768772, 8.551308], [2.891345, 2.914062, 8.621931], [11.0576, 4.080895, 8.555811], [9.618262, -0.304329, 6.568821], [9.058385, 3.829705, 6.544547], [2.576033, 4.895494, 6.566945], [4.871261, 3.224877, 6.571378], [4.343766, 7.27157, 6.277021], [5.225249, 1.185865, 16.887619], [11.021548, 7.067031, 17.162455], [8.212658, 1.200511, 17.15288], [8.054166, 4.081882, 17.163471], [8.141842, 6.914456, 17.160756], [6.661401, 2.607008, 19.141805], [9.578997, -0.259333, 19.214959], [6.697262, 8.473306, 19.151367], [9.610923, 5.518946, 19.14499], [6.645789, -0.241558, 19.140953], [5.803831, 2.929666, 0.011933], [5.817421, 5.830414, 0.009802], [2.909753, 0.03082, 0.028739], [11.023827, 6.989823, 21.197991], [5.794491, 0.028279, 0.010605], [7.269468, 4.413394, 2.081467], [7.290514, 7.265256, 2.082402], [4.319072, 1.502849, 2.081371], [7.238267, -1.455704, 2.072982], [4.350401, 7.279633, 2.001099], [8.703746, 5.827989, 4.340428], [5.798336, 0.110442, 4.050918], [5.872718, 2.945913, 4.070232], [5.716288, 5.829748, 4.046919], [2.911252, -0.04557, 4.064984], [7.180413, 1.522483, 14.672958], [6.667228, 5.531364, 14.941867], [3.239143, 0.823909, 14.679499], [8.455978, 7.904779, 14.665848], [10.666988, 6.056414, 14.674281], [6.365334, 7.524026, 12.691782], [8.657841, 5.821706, 12.679962], [5.203247, 1.190139, 12.630275], [7.569993, -0.568693, 12.691826], [6.946251, 3.535325, 12.694385], [5.503388, -0.85246, 10.628292], [10.735501, 6.115891, 10.62463], [7.246916, 1.466778, 10.637133], [6.64554, 5.527548, 10.612527], [3.170063, 0.874091, 10.620139], [7.524899, -0.525094, 8.545288], [6.958902, 3.450025, 8.547743], [6.331068, 7.552535, 8.544425], [8.694429, 5.815008, 8.608251], [5.228921, 1.157056, 8.56044], [6.70852, 5.451586, 6.542042], [3.206125, 0.934952, 6.570021], [5.43248, -0.903744, 6.542484], [10.684252, 6.174559, 6.546301], [7.247244, 1.465667, 6.279036]]}, "relaxed_by_dft_angstrom": {"symbols": ["Ag", "Ag", "Ag", "Ag", "Ag", "Ag", "Ag", "Ag", "Ag", "Ag", "Ag", "Ag", "Ag", "Ag", "Ag", "Ag", "Ag", "Ag", "Ag", "Ag", "Ag", "Ag", "Ag", "Ag", "Ag", "Ag", "Ag", "Ag", "Ag", "Ag", "Ag", "Ag", "Ag", "Ag", "Ag", "Ag", "Ag", "Ag", "Ag", "Ag", "Ag", "Ag", "Ag", "Ag", "Ag", "Ag", "Ag", "Ag", "Ag", "Ag", "Ag", "Ag", "Ag", "Ag", "Ag", "Ag", "Ag", "Ag", "Ag", "Ag", "Ag", "Ag", "Ag", "Ag", "Ag", "Ag", "Ag", "Ag", "Ag", "Ag", "Ag", "Ag", "Ag", "Ag", "Ag", "Ag", "Ag", "Ag", "Ag", "Ag", "Ag", "Ag", "Ag", "Ag", "Ag", "Ag", "Ag", "Ag", "Ag", "Ag", "Ag", "Ag", "Ag", "Hf", "Ag", "Ag", "Ag", "Ag", "Ag", "Ag"], "cell": [[8.707596, -2.902532, 0.0], [2.902532, 8.707596, 0.0], [2.322026, 1.161013, 21.199068]], "positions": [[11.029502, 4.086315, 16.88102], [5.21466, 4.169316, 17.165745], [5.302898, 7.011437, 17.152826], [2.247354, 1.176343, 17.171367], [11.044548, 1.111376, 17.163987], [12.463958, 5.511352, 19.15045], [6.675288, 5.544949, 19.213137], [9.598563, 2.667423, 19.148792], [3.801742, 2.61731, 19.144697], [3.742805, 5.565323, 19.142606], [-0.001214, 0.02567, 0.008822], [8.718752, 0.026377, 0.01029], [8.714016, 2.932472, 0.024797], [5.216573, 4.087048, 21.1951], [2.894025, 5.833629, 0.00802], [1.469678, 1.508865, 2.070686], [10.193883, 1.456366, 2.074411], [10.12893, 4.396705, 2.079942], [4.334943, 4.348084, 2.061756], [7.251578, 1.475807, 1.996793], [2.900685, 2.924603, 4.351783], [2.885056, 5.892328, 4.067266], [11.693006, 5.8326, 4.043243], [8.63779, 0.008072, 4.061488], [8.705925, 2.841392, 4.0427], [4.281891, 7.321749, 14.675897], [9.569976, -0.283635, 14.965058], [9.03264, 3.742493, 14.674011], [11.338007, 2.100723, 14.677907], [4.847766, 3.163482, 14.692529], [9.271623, 1.710051, 12.70539], [2.852263, 2.917505, 12.683501], [11.014221, 4.081801, 12.622649], [4.649105, 5.235546, 12.705905], [12.766609, 6.441979, 12.708521], [11.314453, 2.047073, 10.625326], [4.925006, 3.209191, 10.624693], [4.34777, 7.273037, 10.634986], [9.553539, -0.27104, 10.612328], [8.974657, 3.771367, 10.630952], [4.652624, 5.248102, 8.546832], [1.125046, 0.58057, 8.552713], [9.265211, 1.776385, 8.552941], [2.889748, 2.913306, 8.626985], [11.068088, 4.07628, 8.556659], [9.616118, -0.292843, 6.561522], [9.069288, 3.820009, 6.535541], [2.588146, 4.896112, 6.563657], [4.87219, 3.211428, 6.565517], [4.345039, 7.270923, 6.266576], [5.226216, 1.186658, 16.889813], [11.021087, 7.060901, 17.169446], [8.209221, 1.199894, 17.155016], [8.055131, 4.078455, 17.16343], [8.142511, 6.914713, 17.163301], [6.656979, 2.610573, 19.142623], [9.577456, -0.259773, 19.21998], [6.6984, 8.470456, 19.149651], [9.609242, 5.517088, 19.148529], [6.647416, -0.241559, 19.143324], [5.802841, 2.927722, 0.008467], [5.819129, 5.828336, 0.006289], [2.906665, 0.030938, 0.019995], [11.023701, 6.988815, 21.203564], [5.793529, 0.030773, 0.006359], [7.270706, 4.409843, 2.079328], [7.287587, 7.266823, 2.074987], [4.319511, 1.500459, 2.074498], [7.239561, -1.454662, 2.065419], [4.352005, 7.278689, 1.994509], [8.705338, 5.826762, 4.340241], [5.800883, 0.107634, 4.044572], [5.868025, 2.947475, 4.067973], [5.717954, 5.829327, 4.040639], [2.917388, -0.04286, 4.06269], [7.185114, 1.527162, 14.680539], [6.66699, 5.534585, 14.955429], [3.238434, 0.826148, 14.690423], [8.456306, 7.906606, 14.67666], [10.665707, 6.063418, 14.682752], [6.366723, 7.525647, 12.698391], [8.658269, 5.824043, 12.683625], [5.204224, 1.1892, 12.635313], [7.567558, -0.563591, 12.698656], [6.94521, 3.53584, 12.7012], [5.501709, -0.851481, 10.629461], [10.733802, 6.121818, 10.629431], [7.246059, 1.469598, 10.635926], [6.646355, 5.52569, 10.615269], [3.16659, 0.870785, 10.62529], [7.52861, -0.515433, 8.540297], [6.953935, 3.439645, 8.540181], [6.321681, 7.554388, 8.539015], [8.695888, 5.813468, 8.601861], [5.219308, 1.147907, 8.561993], [6.702545, 5.441468, 6.529982], [3.194379, 0.932899, 6.564404], [5.425727, -0.896933, 6.532503], [10.695063, 6.178634, 6.536673], [7.247435, 1.464254, 6.267276]]}}], "run_times": ["r²SCAN equation of state in the DFT code (1 atoms): 14 s on 16 vCPUs (Intel Xeon).", "vibrations with the learned potential PET-OMat (108 atoms): 63 s on 16 vCPUs (Intel Xeon).", "search for sites, and vibrations, with the learned potential PET-OMat, 4 runs (88 to 108 atoms): 95 to 178 s each on 16 vCPUs (AMD EPYC, Intel Xeon).", "r²SCAN relaxation, 14 runs (88 to 108 atoms): 119 to 1,576 s each on 16 vCPUs (AMD EPYC, Intel Xeon).", "search for the boundary's structure with the learned potential PET-OMat, 3 runs (88 to 100 atoms): 48 to 56 s each on 16 vCPUs (Intel Xeon)."]}